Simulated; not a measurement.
{"material": "Ge in Au at 650 K", "family": "solutes at the grain boundaries of liners, plugs and other chip metals", "design": {"metal": "Au", "solute": "Ge", "kelvin": 650}, "subject": "A solute's segregation to high-angle grain boundaries of a metal", "method": "The DFT code: r²SCAN with PAW at 420 eV and Gaussian smearing of 0.2 eV, extrapolated to none, with spin where the host is Co, and a starting spin on solutes that may keep one. One solute lies in a crystal of 96 to 128 atoms, or at one of three high-angle boundaries in a periodic bicrystal of 80 to 112. The learned potential PET-OMat (or PET-MAD, for Ti, and for O and F in Co, Mo and W) picks up to four sites at each, and DFT relaxes them. The boundaries' widths, the harmonic vibrations and the thermal expansion come from such a potential. White and Coghlan's isotherm combines the sites. Each energy is corrected, from DFT's stress, for the strain that the cell would release if the grain could swell or the boundary widen. The boundary's stiffness is the potential's.", "check_against_measurements": {"summary": "No usable free energy of one solute was found measured in any of these metals, so the checks are on others. On fourteen pairs in Cu, Ni, Al, Pt and Nb, the change between two solutes was 0.28 eV off, against 0.46 for predicting no change, and on ten in Fe it was 0.55 against 0.35, mostly since P and S were 1.1 and 0.7 eV too strong, with nearly every large change in the right direction. The measured values were about 0.6 of ours, so the error grows with the strength. Four pairs in hcp metals were checked, which is too few for a verdict. Ca and Y in Mg (−0.37 and −0.25 eV) were near the −0.32 and −0.27 that we derived from single boundaries' profiles (Mouhib 2024, whose own value from the peak is about −0.16, and Robson 2016). Co and Cr in Zr were too strong by 1.2 and 0.5 eV, against tracer diffusion's −0.07 and 0 (Corvalán Moya 2007), and the cause is unchecked. In an as-grown Ru film, which needn't be at equilibrium, one impurity that segregates in our calculation wasn't enriched at the boundaries (Wang and co-workers). Nothing checks the deepest site or the added volume, and the clean boundaries' energies, which the reports print, failed a check against hot metals, by threefold in W and Mo.", "properties": {"free energy of segregation to the boundaries": {"bar": "unchecked", "least_change_taken_as_resolved": "0.7 eV"}}, "failed": {"a clean boundary's energy": "an error in a change of 0.60 in the logarithm, against a bar of 0.30 and 0.50 for predicting no change"}}, "limits": "Three ordered boundaries stand for a polycrystal's. The sites fill independently, so solutes neither attract nor repel one another, beyond their own images 5 to 10 Å away. Whether the solute would dissolve or precipitate isn't tested. A site is set aside if the boundary rebuilds around it and stays so without the solute. In the small cell one grain can slide about 1 Å towards a solute. Such sites are kept, and their number is rough. A solute with no preference comes out near −0.05 eV, since the sites that are counted can make several monolayers. The boundaries in Ti, hcp Co and Au include twins or other boundaries of low energy, since some that are more general rebuild in the potential. r²SCAN in the DFT code gives hcp Co a fault of −75 mJ/m², against a measured 27 (Korner 1983), and magnetises Pd, which is held nonmagnetic here. The causes are unchecked. A solute with spin starts from one state in each cell, and no lower one is sought. In test cells of non-magnetic metals, of which only Cu's had a grain boundary, other starts lowered none by more than 0.13 eV, except Co in Au (0.7 eV). At the twist boundaries of Ti and hcp Co, the k-mesh lacks some of the cell's symmetry along its long axis, which the DFT code may warn of. The effect wasn't measured.", "values": [{"property": "volume that one dissolved atom adds", "value": 0.752, "unit": "Å³"}, {"property": "free energy of segregation to the boundaries", "value": -0.342, "unit": "eV"}, {"property": "segregation energy at the deepest site that was calculated", "value": -0.466, "unit": "eV"}], "free_energy_of_segregation_eV_by_kelvin": {"400": -0.369, "500": -0.355, "600": -0.345, "700": -0.339, "800": -0.336, "900": -0.335}, "report": "Au is fcc here, with a = 4.124 Å and a bulk modulus of 153 GPa.\nIn the grain, Ge (in place of one Au, 12 neighbours at 2.92 Å and the next at 4.12) changes the volume by +0.75 Å³, or +4% of one Au atom's. The learned potential PET-OMat relaxed that cell, and r²SCAN's forces on it were too small to ask for a further step.\nThe energy to move one Ge from the grain to each site, without vibrations, so that a negative one attracts it. The learned potential PET-OMat picked and first relaxed these sites, and r²SCAN in the DFT code relaxed them further wherever its forces asked for that. A site's number names a place in that clean boundary, and is the same for every solute in this metal. Its count can take in other sites that are nearly alike.\n  Σ9(221) tilt, clean 0.28 J/m² at 0 K:\n    -0.26 eV, counted as 7.8 sites/nm² (in place of one Au, 0.1 Å from site 3, with like sites only 2.92 Å apart, 10 neighbours at 2.62–3.06 Å and the next at 3.72)\n    -0.24 eV, counted as 7.8 sites/nm² (in place of one Au, 0.0 Å from site 1, with like sites only 2.92 Å apart, 10 neighbours at 2.62–2.95 Å and the next at 4.03)\n    -0.19 eV, counted as 7.8 sites/nm² (interstitial, with like sites only 2.91 Å apart, 8 neighbours at 2.47–2.71 Å and the next at 3.62)\n    -0.06 eV, counted as 3.9 sites/nm² (in place of one Au, 0.1 Å from site 10, with like sites only 2.92 Å apart, 12 neighbours at 2.76–3.20 Å and the next at 4.02)\n  Σ11(113) tilt, clean 0.12 J/m² at 0 K:\n    -0.23 eV, counted as 14.2 sites/nm² (in place of one Au, 0.1 Å from site 1, with like sites only 2.75 Å apart, 11 neighbours at 2.61–3.16 Å and the next at 3.95)\n    -0.03 eV, counted as 21.3 sites/nm² (in place of one Au, 0.2 Å from site 2, with like sites only 2.92 Å apart, 12 neighbours at 2.76–3.10 Å and the next at 4.06)\n    -0.03 eV, counted as 7.1 sites/nm² (in place of one Au, 0.2 Å from site 3, with like sites only 2.92 Å apart, 12 neighbours at 2.81–3.13 Å and the next at 4.04)\n  Σ5(100) twist, clean 0.32 J/m² at 0 K:\n    -0.47 eV, counted as 18.8 sites/nm² (in place of one Au, 0.2 Å from site 1, with like sites only 2.70 Å apart, 10 neighbours at 2.53–3.31 Å and the next at 3.79)\n    -0.25 eV, counted as 2.4 sites/nm² (interstitial, 7 neighbours at 2.52–2.85 Å and the next at 3.26)\n    -0.16 eV, counted as 18.8 sites/nm² (in place of one Au, 0.1 Å from site 3, 12 neighbours at 2.74–3.12 Å and the next at 4.01)\n    Sites set aside, since the metal stayed rebuilt in the potential once the solute was gone: 1.\nTo the three boundaries together, at 650 K and a quarter of a monolayer, the free energy of segregation is -0.34 eV. It would be -0.40 without the vibrations and thermal expansion, which are the learned potential's, on the structures that it relaxed.", "cells": [{"cell": "clean grain", "dft_version": "0.2.0", "k_mesh": [6, 6, 6], "energy_eV": -1421658.4147126144, "stress_GPa": [[-0.0061, 0.0, 0.0], [0.0, -0.0061, 0.0], [0.0, 0.0, -0.0061]], "total_site_moment_bohr_magnetons": 0.0, "start_made_by": "the ideal lattice", "start_angstrom": {"symbols": ["Au", "Au", "Au", "Au", "Au", "Au", "Au", "Au", "Au", "Au", "Au", "Au", "Au", "Au", "Au", "Au", "Au", "Au", "Au", "Au", "Au", "Au", "Au", "Au", "Au", "Au", "Au", "Au", "Au", "Au", "Au", "Au", "Au", "Au", "Au", "Au", "Au", "Au", "Au", "Au", "Au", "Au", "Au", "Au", "Au", "Au", "Au", "Au", "Au", "Au", "Au", "Au", "Au", "Au", "Au", "Au", "Au", "Au", "Au", "Au", "Au", "Au", "Au", "Au", "Au", "Au", "Au", "Au", "Au", "Au", "Au", "Au", "Au", "Au", "Au", "Au", "Au", "Au", "Au", "Au", "Au", "Au", "Au", "Au", "Au", "Au", "Au", "Au", "Au", "Au", "Au", "Au", "Au", "Au", "Au", "Au", "Au", "Au", "Au", "Au", "Au", "Au", "Au", "Au", "Au", "Au", "Au", "Au"], "cell": [[12.3729, 0.0, 0.0], [0.0, 12.3729, 0.0], [0.0, 0.0, 12.3729]], "positions": [[0.0, 0.0, 0.0], [0.0, 2.06215, 2.06215], [2.06215, 0.0, 2.06215], [2.06215, 2.06215, 0.0], [0.0, 0.0, 4.1243], [0.0, 2.06215, 6.18645], [2.06215, 0.0, 6.18645], [2.06215, 2.06215, 4.1243], [0.0, 0.0, 8.2486], [0.0, 2.06215, 10.31075], [2.06215, 0.0, 10.31075], [2.06215, 2.06215, 8.2486], [0.0, 4.1243, 0.0], [0.0, 6.18645, 2.06215], [2.06215, 4.1243, 2.06215], [2.06215, 6.18645, 0.0], [0.0, 4.1243, 4.1243], [0.0, 6.18645, 6.18645], [2.06215, 4.1243, 6.18645], [2.06215, 6.18645, 4.1243], [0.0, 4.1243, 8.2486], [0.0, 6.18645, 10.31075], [2.06215, 4.1243, 10.31075], [2.06215, 6.18645, 8.2486], [0.0, 8.2486, 0.0], [0.0, 10.31075, 2.06215], [2.06215, 8.2486, 2.06215], [2.06215, 10.31075, 0.0], [0.0, 8.2486, 4.1243], [0.0, 10.31075, 6.18645], [2.06215, 8.2486, 6.18645], [2.06215, 10.31075, 4.1243], [0.0, 8.2486, 8.2486], [0.0, 10.31075, 10.31075], [2.06215, 8.2486, 10.31075], [2.06215, 10.31075, 8.2486], [4.1243, 0.0, 0.0], [4.1243, 2.06215, 2.06215], [6.18645, 0.0, 2.06215], [6.18645, 2.06215, 0.0], [4.1243, 0.0, 4.1243], [4.1243, 2.06215, 6.18645], [6.18645, 0.0, 6.18645], [6.18645, 2.06215, 4.1243], [4.1243, 0.0, 8.2486], [4.1243, 2.06215, 10.31075], [6.18645, 0.0, 10.31075], [6.18645, 2.06215, 8.2486], [4.1243, 4.1243, 0.0], [4.1243, 6.18645, 2.06215], [6.18645, 4.1243, 2.06215], [6.18645, 6.18645, 0.0], [4.1243, 4.1243, 4.1243], [4.1243, 6.18645, 6.18645], [6.18645, 4.1243, 6.18645], [6.18645, 6.18645, 4.1243], [4.1243, 4.1243, 8.2486], [4.1243, 6.18645, 10.31075], [6.18645, 4.1243, 10.31075], [6.18645, 6.18645, 8.2486], [4.1243, 8.2486, 0.0], [4.1243, 10.31075, 2.06215], [6.18645, 8.2486, 2.06215], [6.18645, 10.31075, 0.0], [4.1243, 8.2486, 4.1243], [4.1243, 10.31075, 6.18645], [6.18645, 8.2486, 6.18645], [6.18645, 10.31075, 4.1243], [4.1243, 8.2486, 8.2486], [4.1243, 10.31075, 10.31075], [6.18645, 8.2486, 10.31075], [6.18645, 10.31075, 8.2486], [8.2486, 0.0, 0.0], [8.2486, 2.06215, 2.06215], [10.31075, 0.0, 2.06215], [10.31075, 2.06215, 0.0], [8.2486, 0.0, 4.1243], [8.2486, 2.06215, 6.18645], [10.31075, 0.0, 6.18645], [10.31075, 2.06215, 4.1243], [8.2486, 0.0, 8.2486], [8.2486, 2.06215, 10.31075], [10.31075, 0.0, 10.31075], [10.31075, 2.06215, 8.2486], [8.2486, 4.1243, 0.0], [8.2486, 6.18645, 2.06215], [10.31075, 4.1243, 2.06215], [10.31075, 6.18645, 0.0], [8.2486, 4.1243, 4.1243], [8.2486, 6.18645, 6.18645], [10.31075, 4.1243, 6.18645], [10.31075, 6.18645, 4.1243], [8.2486, 4.1243, 8.2486], [8.2486, 6.18645, 10.31075], [10.31075, 4.1243, 10.31075], [10.31075, 6.18645, 8.2486], [8.2486, 8.2486, 0.0], [8.2486, 10.31075, 2.06215], [10.31075, 8.2486, 2.06215], [10.31075, 10.31075, 0.0], [8.2486, 8.2486, 4.1243], [8.2486, 10.31075, 6.18645], [10.31075, 8.2486, 6.18645], [10.31075, 10.31075, 4.1243], [8.2486, 8.2486, 8.2486], [8.2486, 10.31075, 10.31075], [10.31075, 8.2486, 10.31075], [10.31075, 10.31075, 8.2486]]}, "relaxed_by_dft_angstrom": {"symbols": ["Au", "Au", "Au", "Au", "Au", "Au", "Au", "Au", "Au", "Au", "Au", "Au", "Au", "Au", "Au", "Au", "Au", "Au", "Au", "Au", "Au", "Au", "Au", "Au", "Au", "Au", "Au", "Au", "Au", "Au", "Au", "Au", "Au", "Au", "Au", "Au", "Au", "Au", "Au", "Au", "Au", "Au", "Au", "Au", "Au", "Au", "Au", "Au", "Au", "Au", "Au", "Au", "Au", "Au", "Au", "Au", "Au", "Au", "Au", "Au", "Au", "Au", "Au", "Au", "Au", "Au", "Au", "Au", "Au", "Au", "Au", "Au", "Au", "Au", "Au", "Au", "Au", "Au", "Au", "Au", "Au", "Au", "Au", "Au", "Au", "Au", "Au", "Au", "Au", "Au", "Au", "Au", "Au", "Au", "Au", "Au", "Au", "Au", "Au", "Au", "Au", "Au", "Au", "Au", "Au", "Au", "Au", "Au"], "cell": [[12.3729, 0.0, 0.0], [0.0, 12.3729, 0.0], [0.0, 0.0, 12.3729]], "positions": [[0.0, 0.0, 0.0], [0.0, 2.06215, 2.06215], [2.06215, 0.0, 2.06215], [2.06215, 2.06215, 0.0], [0.0, 0.0, 4.1243], [0.0, 2.06215, 6.18645], [2.06215, 0.0, 6.18645], [2.06215, 2.06215, 4.1243], [0.0, 0.0, 8.2486], [0.0, 2.06215, 10.31075], [2.06215, 0.0, 10.31075], [2.06215, 2.06215, 8.2486], [0.0, 4.1243, 0.0], [0.0, 6.18645, 2.06215], [2.06215, 4.1243, 2.06215], [2.06215, 6.18645, 0.0], [0.0, 4.1243, 4.1243], [0.0, 6.18645, 6.18645], [2.06215, 4.1243, 6.18645], [2.06215, 6.18645, 4.1243], [0.0, 4.1243, 8.2486], [0.0, 6.18645, 10.31075], [2.06215, 4.1243, 10.31075], [2.06215, 6.18645, 8.2486], [0.0, 8.2486, 0.0], [0.0, 10.31075, 2.06215], [2.06215, 8.2486, 2.06215], [2.06215, 10.31075, 0.0], [0.0, 8.2486, 4.1243], [0.0, 10.31075, 6.18645], [2.06215, 8.2486, 6.18645], [2.06215, 10.31075, 4.1243], [0.0, 8.2486, 8.2486], [0.0, 10.31075, 10.31075], [2.06215, 8.2486, 10.31075], [2.06215, 10.31075, 8.2486], [4.1243, 0.0, 0.0], [4.1243, 2.06215, 2.06215], [6.18645, 0.0, 2.06215], [6.18645, 2.06215, 0.0], [4.1243, 0.0, 4.1243], [4.1243, 2.06215, 6.18645], [6.18645, 0.0, 6.18645], [6.18645, 2.06215, 4.1243], [4.1243, 0.0, 8.2486], [4.1243, 2.06215, 10.31075], [6.18645, 0.0, 10.31075], [6.18645, 2.06215, 8.2486], [4.1243, 4.1243, 0.0], [4.1243, 6.18645, 2.06215], [6.18645, 4.1243, 2.06215], [6.18645, 6.18645, 0.0], [4.1243, 4.1243, 4.1243], [4.1243, 6.18645, 6.18645], [6.18645, 4.1243, 6.18645], [6.18645, 6.18645, 4.1243], [4.1243, 4.1243, 8.2486], [4.1243, 6.18645, 10.31075], [6.18645, 4.1243, 10.31075], [6.18645, 6.18645, 8.2486], [4.1243, 8.2486, 0.0], [4.1243, 10.31075, 2.06215], [6.18645, 8.2486, 2.06215], [6.18645, 10.31075, 0.0], [4.1243, 8.2486, 4.1243], [4.1243, 10.31075, 6.18645], [6.18645, 8.2486, 6.18645], [6.18645, 10.31075, 4.1243], [4.1243, 8.2486, 8.2486], [4.1243, 10.31075, 10.31075], [6.18645, 8.2486, 10.31075], [6.18645, 10.31075, 8.2486], [8.2486, 0.0, 0.0], [8.2486, 2.06215, 2.06215], [10.31075, 0.0, 2.06215], [10.31075, 2.06215, 0.0], [8.2486, 0.0, 4.1243], [8.2486, 2.06215, 6.18645], [10.31075, 0.0, 6.18645], [10.31075, 2.06215, 4.1243], [8.2486, 0.0, 8.2486], [8.2486, 2.06215, 10.31075], [10.31075, 0.0, 10.31075], [10.31075, 2.06215, 8.2486], [8.2486, 4.1243, 0.0], [8.2486, 6.18645, 2.06215], [10.31075, 4.1243, 2.06215], [10.31075, 6.18645, 0.0], [8.2486, 4.1243, 4.1243], [8.2486, 6.18645, 6.18645], [10.31075, 4.1243, 6.18645], [10.31075, 6.18645, 4.1243], [8.2486, 4.1243, 8.2486], [8.2486, 6.18645, 10.31075], [10.31075, 4.1243, 10.31075], [10.31075, 6.18645, 8.2486], [8.2486, 8.2486, 0.0], [8.2486, 10.31075, 2.06215], [10.31075, 8.2486, 2.06215], [10.31075, 10.31075, 0.0], [8.2486, 8.2486, 4.1243], [8.2486, 10.31075, 6.18645], [10.31075, 8.2486, 6.18645], [10.31075, 10.31075, 4.1243], [8.2486, 8.2486, 8.2486], [8.2486, 10.31075, 10.31075], [10.31075, 8.2486, 10.31075], [10.31075, 10.31075, 8.2486]]}}, {"cell": "grain with one Ge", "site": "in place of one Au, 12 neighbours at 2.92 Å and the next at 4.12", "energy_from_the_grain_eV": 0.0, "k_mesh": [6, 6, 6], "energy_eV": -1412797.135276026, "stress_GPa": [[-0.0668, -0.0, -0.0], [-0.0, -0.0668, -0.0], [-0.0, -0.0, -0.0668]], "total_site_moment_bohr_magnetons": 0.0, "start_made_by": "relaxation in the learned potential PET-OMat", "start_angstrom": {"symbols": ["Ge", "Au", "Au", "Au", "Au", "Au", "Au", "Au", "Au", "Au", "Au", "Au", "Au", "Au", "Au", "Au", "Au", "Au", "Au", "Au", "Au", "Au", "Au", "Au", "Au", "Au", "Au", "Au", "Au", "Au", "Au", "Au", "Au", "Au", "Au", "Au", "Au", "Au", "Au", "Au", "Au", "Au", "Au", "Au", "Au", "Au", "Au", "Au", "Au", "Au", "Au", "Au", "Au", "Au", "Au", "Au", "Au", "Au", "Au", "Au", "Au", "Au", "Au", "Au", "Au", "Au", "Au", "Au", "Au", "Au", "Au", "Au", "Au", "Au", "Au", "Au", "Au", "Au", "Au", "Au", "Au", "Au", "Au", "Au", "Au", "Au", "Au", "Au", "Au", "Au", "Au", "Au", "Au", "Au", "Au", "Au", "Au", "Au", "Au", "Au", "Au", "Au", "Au", "Au", "Au", "Au", "Au", "Au"], "cell": [[12.3729, 0.0, 0.0], [0.0, 12.3729, 0.0], [0.0, 0.0, 12.3729]], "positions": [[0.001142, 0.002503, 0.005775], [0.001142, 2.06612, 2.069392], [2.064758, 0.002503, 2.069392], [2.064758, 2.06612, 0.005775], [0.001142, 0.002503, 4.127114], [0.001142, 2.063632, 6.192225], [2.06227, 0.002503, 6.192225], [2.064673, 2.066035, 4.131726], [0.001142, 0.002503, 8.257336], [0.001142, 2.06612, 10.315058], [2.064758, 0.002503, 10.315058], [2.064673, 2.066035, 8.252724], [0.001142, 4.123842, 0.005775], [0.001142, 6.188953, 2.066904], [2.064673, 4.128454, 2.069307], [2.06227, 6.188953, 0.005775], [0.001142, 4.131637, 4.134909], [0.001142, 6.188953, 6.192225], [2.064362, 4.127368, 6.192225], [2.064362, 6.188953, 4.13064], [0.001142, 4.131637, 8.249541], [0.001142, 6.188953, 10.317546], [2.064673, 4.128454, 10.315143], [2.064362, 6.188953, 8.25381], [0.001142, 8.254064, 0.005775], [0.001142, 10.311786, 2.069392], [2.064673, 8.249452, 2.069307], [2.064758, 10.311786, 0.005775], [0.001142, 8.246269, 4.134909], [0.001142, 10.314274, 6.192225], [2.064362, 8.250538, 6.192225], [2.064673, 10.311871, 4.131726], [0.001142, 8.246269, 8.249541], [0.001142, 10.311786, 10.315058], [2.064673, 8.249452, 10.315143], [2.064673, 10.311871, 8.252724], [4.122481, 0.002503, 0.005775], [4.127093, 2.066035, 2.069307], [6.187592, 0.002503, 2.066904], [6.187592, 2.063632, 0.005775], [4.130275, 0.002503, 4.134909], [4.126007, 2.065724, 6.192225], [6.187592, 0.002503, 6.192225], [6.187592, 2.065724, 4.13064], [4.130275, 0.002503, 8.249541], [4.127093, 2.066035, 10.315143], [6.187592, 0.002503, 10.317546], [6.187592, 2.065724, 8.25381], [4.130275, 4.131637, 0.005775], [4.126007, 6.188953, 2.068996], [6.187592, 4.127368, 2.068996], [6.187592, 6.188953, 0.005775], [4.126029, 4.127391, 4.130663], [4.126146, 6.188953, 6.192225], [6.187592, 4.127507, 6.192225], [6.187592, 6.188953, 4.130779], [4.126029, 4.127391, 8.253787], [4.126007, 6.188953, 10.315454], [6.187592, 4.127368, 10.315454], [6.187592, 6.188953, 8.253671], [4.130275, 8.246269, 0.005775], [4.127093, 10.311871, 2.069307], [6.187592, 8.250538, 2.068996], [6.187592, 10.314274, 0.005775], [4.126029, 8.250515, 4.130663], [4.126007, 10.312183, 6.192225], [6.187592, 8.250399, 6.192225], [6.187592, 10.312183, 4.13064], [4.126029, 8.250515, 8.253787], [4.127093, 10.311871, 10.315143], [6.187592, 8.250538, 10.315454], [6.187592, 10.312183, 8.25381], [8.252702, 0.002503, 0.005775], [8.24809, 2.066035, 2.069307], [10.310425, 0.002503, 2.069392], [10.310425, 2.06612, 0.005775], [8.244908, 0.002503, 4.134909], [8.249177, 2.065724, 6.192225], [10.312913, 0.002503, 6.192225], [10.31051, 2.066035, 4.131726], [8.244908, 0.002503, 8.249541], [8.24809, 2.066035, 10.315143], [10.310425, 0.002503, 10.315058], [10.31051, 2.066035, 8.252724], [8.244908, 4.131637, 0.005775], [8.249177, 6.188953, 2.068996], [10.31051, 4.128454, 2.069307], [10.312913, 6.188953, 0.005775], [8.249154, 4.127391, 4.130663], [8.249037, 6.188953, 6.192225], [10.310821, 4.127368, 6.192225], [10.310821, 6.188953, 4.13064], [8.249154, 4.127391, 8.253787], [8.249177, 6.188953, 10.315454], [10.31051, 4.128454, 10.315143], [10.310821, 6.188953, 8.25381], [8.244908, 8.246269, 0.005775], [8.24809, 10.311871, 2.069307], [10.31051, 8.249452, 2.069307], [10.310425, 10.311786, 0.005775], [8.249154, 8.250515, 4.130663], [8.249177, 10.312183, 6.192225], [10.310821, 8.250538, 6.192225], [10.31051, 10.311871, 4.131726], [8.249154, 8.250515, 8.253787], [8.24809, 10.311871, 10.315143], [10.31051, 8.249452, 10.315143], [10.31051, 10.311871, 8.252724]]}, "relaxed_by_dft_angstrom": {"symbols": ["Ge", "Au", "Au", "Au", "Au", "Au", "Au", "Au", "Au", "Au", "Au", "Au", "Au", "Au", "Au", "Au", "Au", "Au", "Au", "Au", "Au", "Au", "Au", "Au", "Au", "Au", "Au", "Au", "Au", "Au", "Au", "Au", "Au", "Au", "Au", "Au", "Au", "Au", "Au", "Au", "Au", "Au", "Au", "Au", "Au", "Au", "Au", "Au", "Au", "Au", "Au", "Au", "Au", "Au", "Au", "Au", "Au", "Au", "Au", "Au", "Au", "Au", "Au", "Au", "Au", "Au", "Au", "Au", "Au", "Au", "Au", "Au", "Au", "Au", "Au", "Au", "Au", "Au", "Au", "Au", "Au", "Au", "Au", "Au", "Au", "Au", "Au", "Au", "Au", "Au", "Au", "Au", "Au", "Au", "Au", "Au", "Au", "Au", "Au", "Au", "Au", "Au", "Au", "Au", "Au", "Au", "Au", "Au"], "cell": [[12.3729, 0.0, 0.0], [0.0, 12.3729, 0.0], [0.0, 0.0, 12.3729]], "positions": [[0.001142, 0.002503, 0.005775], [0.001142, 2.06612, 2.069392], [2.064759, 0.002503, 2.069392], [2.064759, 2.06612, 0.005775], [0.001142, 0.002503, 4.127114], [0.001142, 2.063632, 6.192225], [2.062271, 0.002503, 6.192225], [2.064674, 2.066035, 4.131726], [0.001142, 0.002503, 8.257336], [0.001142, 2.06612, 10.315058], [2.064759, 0.002503, 10.315058], [2.064674, 2.066035, 8.252724], [0.001142, 4.123842, 0.005775], [0.001142, 6.188953, 2.066904], [2.064674, 4.128454, 2.069307], [2.062271, 6.188953, 0.005775], [0.001142, 4.131637, 4.134909], [0.001142, 6.188953, 6.192225], [2.064362, 4.127368, 6.192225], [2.064362, 6.188953, 4.13064], [0.001142, 4.131637, 8.249541], [0.001142, 6.188953, 10.317546], [2.064674, 4.128454, 10.315143], [2.064362, 6.188953, 8.25381], [0.001142, 8.254064, 0.005775], [0.001142, 10.311786, 2.069392], [2.064674, 8.249452, 2.069307], [2.064759, 10.311786, 0.005775], [0.001142, 8.246269, 4.134909], [0.001142, 10.314274, 6.192225], [2.064362, 8.250538, 6.192225], [2.064674, 10.311871, 4.131726], [0.001142, 8.246269, 8.249541], [0.001142, 10.311786, 10.315058], [2.064674, 8.249452, 10.315143], [2.064674, 10.311871, 8.252724], [4.122481, 0.002503, 0.005775], [4.127093, 2.066035, 2.069307], [6.187592, 0.002503, 2.066904], [6.187592, 2.063632, 0.005775], [4.130276, 0.002503, 4.134909], [4.126007, 2.065724, 6.192225], [6.187592, 0.002503, 6.192225], [6.187592, 2.065724, 4.13064], [4.130276, 0.002503, 8.249541], [4.127093, 2.066035, 10.315143], [6.187592, 0.002503, 10.317546], [6.187592, 2.065724, 8.25381], [4.130276, 4.131637, 0.005775], [4.126007, 6.188953, 2.068996], [6.187592, 4.127368, 2.068996], [6.187592, 6.188953, 0.005775], [4.12603, 4.127391, 4.130663], [4.126146, 6.188953, 6.192225], [6.187592, 4.127507, 6.192225], [6.187592, 6.188953, 4.130779], [4.12603, 4.127391, 8.253787], [4.126007, 6.188953, 10.315454], [6.187592, 4.127368, 10.315454], [6.187592, 6.188953, 8.253671], [4.130276, 8.246269, 0.005775], [4.127093, 10.311871, 2.069307], [6.187592, 8.250538, 2.068996], [6.187592, 10.314274, 0.005775], [4.12603, 8.250515, 4.130663], [4.126007, 10.312182, 6.192225], [6.187592, 8.250399, 6.192225], [6.187592, 10.312182, 4.13064], [4.12603, 8.250515, 8.253787], [4.127093, 10.311871, 10.315143], [6.187592, 8.250538, 10.315454], [6.187592, 10.312182, 8.25381], [8.252703, 0.002503, 0.005775], [8.248091, 2.066035, 2.069307], [10.310425, 0.002503, 2.069392], [10.310425, 2.06612, 0.005775], [8.244908, 0.002503, 4.134909], [8.249177, 2.065724, 6.192225], [10.312913, 0.002503, 6.192225], [10.31051, 2.066035, 4.131726], [8.244908, 0.002503, 8.249541], [8.248091, 2.066035, 10.315143], [10.310425, 0.002503, 10.315058], [10.31051, 2.066035, 8.252724], [8.244908, 4.131637, 0.005775], [8.249177, 6.188953, 2.068996], [10.31051, 4.128454, 2.069307], [10.312913, 6.188953, 0.005775], [8.249154, 4.127391, 4.130663], [8.249038, 6.188953, 6.192225], [10.310821, 4.127368, 6.192225], [10.310821, 6.188953, 4.13064], [8.249154, 4.127391, 8.253787], [8.249177, 6.188953, 10.315454], [10.31051, 4.128454, 10.315143], [10.310821, 6.188953, 8.25381], [8.244908, 8.246269, 0.005775], [8.248091, 10.311871, 2.069307], [10.31051, 8.249452, 2.069307], [10.310425, 10.311786, 0.005775], [8.249154, 8.250515, 4.130663], [8.249177, 10.312182, 6.192225], [10.310821, 8.250538, 6.192225], [10.31051, 10.311871, 4.131726], [8.249154, 8.250515, 8.253787], [8.248091, 10.311871, 10.315143], [10.31051, 8.249452, 10.315143], [10.31051, 10.311871, 8.252724]]}}, {"cell": "clean Σ9(221) tilt boundary", "k_mesh": [4, 4, 2], "energy_eV": -1263693.6479817806, "stress_GPa": [[1.8215, -0.0, -0.0], [-0.0, 0.8446, -0.0224], [-0.0, -0.0224, 0.1522]], "total_site_moment_bohr_magnetons": 0.0, "start_made_by": "relaxation in the learned potential PET-OMat", "start_angstrom": {"symbols": ["Au", "Au", "Au", "Au", "Au", "Au", "Au", "Au", "Au", "Au", "Au", "Au", "Au", "Au", "Au", "Au", "Au", "Au", "Au", "Au", "Au", "Au", "Au", "Au", "Au", "Au", "Au", "Au", "Au", "Au", "Au", "Au", "Au", "Au", "Au", "Au", "Au", "Au", "Au", "Au", "Au", "Au", "Au", "Au", "Au", "Au", "Au", "Au", "Au", "Au", "Au", "Au", "Au", "Au", "Au", "Au", "Au", "Au", "Au", "Au", "Au", "Au", "Au", "Au", "Au", "Au", "Au", "Au", "Au", "Au", "Au", "Au", "Au", "Au", "Au", "Au", "Au", "Au", "Au", "Au", "Au", "Au", "Au", "Au", "Au", "Au", "Au", "Au", "Au", "Au", "Au", "Au", "Au", "Au", "Au", "Au"], "cell": [[8.748961, -0.0, -0.0], [-0.0, 8.748961, -0.0], [-0.0, 0.874896, 22.723757]], "positions": [[0.733412, 8.960013, 17.651786], [2.191572, 2.654693, 18.190773], [0.733412, 5.008933, 18.8799], [2.191572, 7.443583, 19.701152], [0.733412, 1.157521, 20.371398], [2.191572, 3.588873, 20.951993], [0.733412, 5.997183, 21.730097], [2.191572, 8.419217, 22.417087], [0.733412, 1.274692, 0.333305], [2.191572, 3.696726, 1.020296], [0.733412, 6.105035, 1.798399], [2.191572, 8.536388, 2.378995], [0.733412, 2.250326, 3.049241], [2.191572, 4.684976, 3.870492], [0.733412, 7.039216, 4.559619], [2.191572, 0.733896, 5.098607], [2.191572, 6.579051, 16.989356], [0.733412, 2.227644, 15.759791], [2.191572, 4.598527, 15.063931], [0.733412, 7.06246, 14.569688], [2.191572, 0.665099, 13.858661], [0.733412, 3.07793, 13.030464], [2.191572, 5.591557, 12.386317], [0.733412, 8.031318, 11.790418], [2.191572, 1.662591, 10.959975], [0.733412, 4.102352, 10.364076], [2.191572, 6.615979, 9.719929], [0.733412, 9.02881, 8.891731], [2.191572, 2.631449, 8.180705], [0.733412, 5.095382, 7.686462], [2.191572, 7.466265, 6.990602], [0.733412, 3.114858, 5.761037], [3.649732, 8.960013, 17.651786], [5.107893, 2.654693, 18.190773], [3.649732, 5.008933, 18.8799], [5.107893, 7.443583, 19.701152], [3.649732, 1.157521, 20.371398], [5.107893, 3.588873, 20.951993], [3.649732, 5.997183, 21.730097], [5.107893, 8.419217, 22.417087], [3.649732, 1.274692, 0.333305], [5.107893, 3.696726, 1.020296], [3.649732, 6.105035, 1.798399], [5.107893, 8.536388, 2.378995], [3.649732, 2.250326, 3.049241], [5.107893, 4.684976, 3.870492], [3.649732, 7.039216, 4.559619], [5.107893, 0.733896, 5.098607], [5.107893, 6.579051, 16.989356], [3.649732, 2.227644, 15.759791], [5.107893, 4.598527, 15.063931], [3.649732, 7.06246, 14.569688], [5.107893, 0.665099, 13.858661], [3.649732, 3.07793, 13.030464], [5.107893, 5.591557, 12.386317], [3.649732, 8.031318, 11.790418], [5.107893, 1.662591, 10.959975], [3.649732, 4.102352, 10.364076], [5.107893, 6.615979, 9.719929], [3.649732, 9.02881, 8.891731], [5.107893, 2.631449, 8.180705], [3.649732, 5.095382, 7.686462], [5.107893, 7.466265, 6.990602], [3.649732, 3.114858, 5.761037], [6.566053, 8.960013, 17.651786], [8.024213, 2.654693, 18.190773], [6.566053, 5.008933, 18.8799], [8.024213, 7.443583, 19.701152], [6.566053, 1.157521, 20.371398], [8.024213, 3.588873, 20.951993], [6.566053, 5.997183, 21.730097], [8.024213, 8.419217, 22.417087], [6.566053, 1.274692, 0.333305], [8.024213, 3.696726, 1.020296], [6.566053, 6.105035, 1.798399], [8.024213, 8.536388, 2.378995], [6.566053, 2.250326, 3.049241], [8.024213, 4.684976, 3.870492], [6.566053, 7.039216, 4.559619], [8.024213, 0.733896, 5.098607], [8.024213, 6.579051, 16.989356], [6.566053, 2.227644, 15.759791], [8.024213, 4.598527, 15.063931], [6.566053, 7.06246, 14.569688], [8.024213, 0.665099, 13.858661], [6.566053, 3.07793, 13.030464], [8.024213, 5.591557, 12.386317], [6.566053, 8.031318, 11.790418], [8.024213, 1.662591, 10.959975], [6.566053, 4.102352, 10.364076], [8.024213, 6.615979, 9.719929], [6.566053, 9.02881, 8.891731], [8.024213, 2.631449, 8.180705], [6.566053, 5.095382, 7.686462], [8.024213, 7.466265, 6.990602], [6.566053, 3.114858, 5.761037]]}, "relaxed_by_dft_angstrom": {"symbols": ["Au", "Au", "Au", "Au", "Au", "Au", "Au", "Au", "Au", "Au", "Au", "Au", "Au", "Au", "Au", "Au", "Au", "Au", "Au", "Au", "Au", "Au", "Au", "Au", "Au", "Au", "Au", "Au", "Au", "Au", "Au", "Au", "Au", "Au", "Au", "Au", "Au", "Au", "Au", "Au", "Au", "Au", "Au", "Au", "Au", "Au", "Au", "Au", "Au", "Au", "Au", "Au", "Au", "Au", "Au", "Au", "Au", "Au", "Au", "Au", "Au", "Au", "Au", "Au", "Au", "Au", "Au", "Au", "Au", "Au", "Au", "Au", "Au", "Au", "Au", "Au", "Au", "Au", "Au", "Au", "Au", "Au", "Au", "Au", "Au", "Au", "Au", "Au", "Au", "Au", "Au", "Au", "Au", "Au", "Au", "Au"], "cell": [[8.748961, 0.0, 0.0], [0.0, 8.748961, 0.0], [0.0, 0.874896, 22.723757]], "positions": [[0.733412, 8.955521, 17.629233], [2.191572, 2.656861, 18.177018], [0.733412, 5.007063, 18.882518], [2.191572, 7.455437, 19.694462], [0.733412, 1.166417, 20.348328], [2.191572, 3.591299, 20.96301], [0.733412, 6.002419, 21.722182], [2.191572, 8.431066, 22.413244], [0.733412, 1.262843, 0.337149], [2.191572, 3.69149, 1.02821], [0.733412, 6.10261, 1.787383], [2.191572, 8.527492, 2.402065], [0.733412, 2.238472, 3.055931], [2.191572, 4.686846, 3.867875], [0.733412, 7.037048, 4.573375], [2.191572, 0.738388, 5.12116], [2.191572, 6.568374, 16.993431], [0.733412, 2.22723, 15.748321], [2.191572, 4.59751, 15.075037], [0.733412, 7.068918, 14.577137], [2.191572, 0.666951, 13.856788], [0.733412, 3.088457, 13.025806], [2.191572, 5.590352, 12.39871], [0.733412, 8.030089, 11.785881], [2.191572, 1.66382, 10.964511], [0.733412, 4.103557, 10.351683], [2.191572, 6.605452, 9.724587], [0.733412, 9.026958, 8.893605], [2.191572, 2.624991, 8.173255], [0.733412, 5.096399, 7.675355], [2.191572, 7.466679, 7.002071], [0.733412, 3.125535, 5.756962], [3.649732, 8.955521, 17.629233], [5.107893, 2.656861, 18.177018], [3.649732, 5.007063, 18.882518], [5.107893, 7.455437, 19.694462], [3.649732, 1.166417, 20.348328], [5.107893, 3.591299, 20.96301], [3.649732, 6.002419, 21.722182], [5.107893, 8.431066, 22.413244], [3.649732, 1.262843, 0.337149], [5.107893, 3.69149, 1.02821], [3.649732, 6.10261, 1.787383], [5.107893, 8.527492, 2.402065], [3.649732, 2.238472, 3.055931], [5.107893, 4.686846, 3.867875], [3.649732, 7.037048, 4.573375], [5.107893, 0.738388, 5.12116], [5.107893, 6.568374, 16.993431], [3.649732, 2.22723, 15.748321], [5.107893, 4.59751, 15.075037], [3.649732, 7.068918, 14.577137], [5.107893, 0.666951, 13.856788], [3.649732, 3.088457, 13.025806], [5.107893, 5.590352, 12.39871], [3.649732, 8.030089, 11.785881], [5.107893, 1.66382, 10.964511], [3.649732, 4.103557, 10.351683], [5.107893, 6.605452, 9.724587], [3.649732, 9.026958, 8.893605], [5.107893, 2.624991, 8.173255], [3.649732, 5.096399, 7.675355], [5.107893, 7.466679, 7.002071], [3.649732, 3.125535, 5.756962], [6.566053, 8.955521, 17.629233], [8.024213, 2.656861, 18.177018], [6.566053, 5.007063, 18.882518], [8.024213, 7.455437, 19.694462], [6.566053, 1.166417, 20.348328], [8.024213, 3.591299, 20.96301], [6.566053, 6.002419, 21.722182], [8.024213, 8.431066, 22.413244], [6.566053, 1.262843, 0.337149], [8.024213, 3.69149, 1.02821], [6.566053, 6.10261, 1.787383], [8.024213, 8.527492, 2.402065], [6.566053, 2.238472, 3.055931], [8.024213, 4.686846, 3.867875], [6.566053, 7.037048, 4.573375], [8.024213, 0.738388, 5.12116], [8.024213, 6.568374, 16.993431], [6.566053, 2.22723, 15.748321], [8.024213, 4.59751, 15.075037], [6.566053, 7.068918, 14.577137], [8.024213, 0.666951, 13.856788], [6.566053, 3.088457, 13.025806], [8.024213, 5.590352, 12.39871], [6.566053, 8.030089, 11.785881], [8.024213, 1.66382, 10.964511], [6.566053, 4.103557, 10.351683], [8.024213, 6.605452, 9.724587], [6.566053, 9.026958, 8.893605], [8.024213, 2.624991, 8.173255], [6.566053, 5.096399, 7.675355], [8.024213, 7.466679, 7.002071], [6.566053, 3.125535, 5.756962]]}}, {"cell": "Σ9(221) tilt boundary with one Ge", "site": "in place of one Au, 0.1 Å from site 3, with like sites only 2.92 Å apart, 10 neighbours at 2.62–3.06 Å and the next at 3.72", "energy_from_the_grain_eV": -0.258, "k_mesh": [4, 4, 2], "energy_eV": -1254832.626214554, "stress_GPa": [[1.7892, -0.0, -0.0], [-0.0, 0.9432, 0.107], [-0.0, 0.107, 0.2362]], "total_site_moment_bohr_magnetons": 0.0, "start_made_by": "relaxation in the learned potential PET-OMat", "start_angstrom": {"symbols": ["Au", "Au", "Au", "Au", "Au", "Au", "Au", "Au", "Au", "Au", "Au", "Au", "Au", "Au", "Au", "Au", "Au", "Au", "Au", "Au", "Au", "Au", "Au", "Au", "Au", "Au", "Au", "Au", "Au", "Au", "Au", "Au", "Au", "Au", "Au", "Au", "Au", "Au", "Au", "Au", "Au", "Au", "Au", "Au", "Au", "Au", "Au", "Au", "Au", "Au", "Au", "Au", "Au", "Au", "Au", "Au", "Au", "Au", "Au", "Au", "Au", "Au", "Au", "Au", "Au", "Au", "Au", "Au", "Au", "Au", "Au", "Au", "Au", "Au", "Au", "Au", "Au", "Au", "Au", "Au", "Au", "Au", "Ge", "Au", "Au", "Au", "Au", "Au", "Au", "Au", "Au", "Au", "Au", "Au", "Au", "Au"], "cell": [[8.748961, 0.0, 0.0], [0.0, 8.748961, 0.0], [0.0, 0.874896, 22.723757]], "positions": [[0.716466, 8.887906, 17.565], [2.193152, 2.595986, 18.202671], [0.734241, 4.949396, 18.893531], [2.194113, 7.429861, 19.689883], [0.733237, 1.112831, 20.330937], [2.188399, 3.558605, 20.976692], [0.730901, 5.982145, 21.714181], [2.191613, 8.413865, 22.41], [0.7345, 1.238623, 0.340442], [2.189906, 3.682459, 1.029763], [0.733456, 6.101267, 1.78144], [2.192882, 8.527156, 2.407167], [0.733685, 2.243384, 3.061758], [2.192041, 4.698907, 3.864513], [0.733504, 7.05175, 4.572827], [2.191996, 0.756097, 5.12744], [2.200677, 6.528606, 17.017103], [0.739337, 2.269203, 15.775898], [2.179268, 4.631965, 15.058533], [0.751276, 7.172536, 14.63231], [2.203454, 0.732771, 13.84289], [0.744172, 3.122769, 13.026334], [2.190134, 5.6497, 12.416407], [0.725437, 8.062103, 11.805445], [2.19137, 1.696568, 10.945208], [0.726045, 4.156197, 10.374962], [2.189319, 6.637059, 9.735659], [0.729681, 9.043138, 8.894623], [2.191571, 2.645902, 8.176388], [0.731617, 5.113558, 7.693495], [2.188219, 7.476269, 7.002778], [0.733707, 3.150535, 5.762397], [3.650676, 8.929232, 17.593312], [5.108201, 2.595986, 18.202671], [3.650676, 4.964737, 18.899207], [5.10724, 7.429861, 19.689883], [3.650676, 1.13488, 20.344474], [5.112954, 3.558605, 20.976692], [3.650676, 5.981052, 21.723976], [5.109739, 8.413865, 22.41], [3.650676, 1.248258, 0.342632], [5.111447, 3.682459, 1.029763], [3.650676, 6.101477, 1.783249], [5.108471, 8.527156, 2.407167], [3.650676, 2.244721, 3.061396], [5.109312, 4.698907, 3.864513], [3.650676, 7.051191, 4.57515], [5.109357, 0.756097, 5.12744], [5.100676, 6.528606, 17.017103], [3.650676, 2.266203, 15.760547], [5.122085, 4.631965, 15.058533], [3.650676, 7.127206, 14.60504], [5.097898, 0.732771, 13.84289], [3.650676, 3.136296, 13.012212], [5.111219, 5.6497, 12.416407], [3.650676, 8.073591, 11.787836], [5.109983, 1.696568, 10.945208], [3.650676, 4.147059, 10.360811], [5.112034, 6.637059, 9.735659], [3.650676, 9.044162, 8.880068], [5.109782, 2.645902, 8.176388], [3.650676, 5.115255, 7.683953], [5.113134, 7.476269, 7.002778], [3.650676, 3.148241, 5.760114], [6.584887, 8.887906, 17.565], [8.025157, 2.570895, 18.220169], [6.567112, 4.949396, 18.893531], [8.025157, 7.407465, 19.651494], [6.568116, 1.112831, 20.330937], [8.025157, 3.547934, 20.983599], [6.570452, 5.982145, 21.714181], [8.025157, 8.408611, 22.401728], [6.566853, 1.238623, 0.340442], [8.025157, 3.680627, 1.028219], [6.567897, 6.101267, 1.78144], [8.025157, 8.526735, 2.407228], [6.567668, 2.243384, 3.061758], [8.025157, 4.698407, 3.863295], [6.567849, 7.05175, 4.572827], [8.025157, 0.756699, 5.130349], [8.025157, 6.402836, 16.946765], [6.562016, 2.269203, 15.775898], [8.025157, 4.55195, 15.082193], [6.550077, 7.172536, 14.63231], [8.025157, 0.726362, 13.861635], [6.557181, 3.122769, 13.026334], [8.025157, 5.610408, 12.554435], [6.575916, 8.062103, 11.805445], [8.025157, 1.699253, 10.964029], [6.575308, 4.156197, 10.374962], [8.025157, 6.622223, 9.771435], [6.571672, 9.043138, 8.894623], [8.025157, 2.644153, 8.181771], [6.569736, 5.113558, 7.693495], [8.025157, 7.475323, 7.007959], [6.567646, 3.150535, 5.762397]]}, "relaxed_by_dft_angstrom": {"symbols": ["Au", "Au", "Au", "Au", "Au", "Au", "Au", "Au", "Au", "Au", "Au", "Au", "Au", "Au", "Au", "Au", "Au", "Au", "Au", "Au", "Au", "Au", "Au", "Au", "Au", "Au", "Au", "Au", "Au", "Au", "Au", "Au", "Au", "Au", "Au", "Au", "Au", "Au", "Au", "Au", "Au", "Au", "Au", "Au", "Au", "Au", "Au", "Au", "Au", "Au", "Au", "Au", "Au", "Au", "Au", "Au", "Au", "Au", "Au", "Au", "Au", "Au", "Au", "Au", "Au", "Au", "Au", "Au", "Au", "Au", "Au", "Au", "Au", "Au", "Au", "Au", "Au", "Au", "Au", "Au", "Au", "Au", "Ge", "Au", "Au", "Au", "Au", "Au", "Au", "Au", "Au", "Au", "Au", "Au", "Au", "Au"], "cell": [[8.748961, 0.0, 0.0], [0.0, 8.748961, 0.0], [0.0, 0.874896, 22.723757]], "positions": [[0.713371, 8.888475, 17.562759], [2.194146, 2.591081, 18.216611], [0.734559, 4.953345, 18.89123], [2.192656, 7.427039, 19.689361], [0.734815, 1.107817, 20.338614], [2.189486, 3.558383, 20.978036], [0.731197, 5.983174, 21.714025], [2.191441, 8.407416, 22.415313], [0.73463, 1.243876, 0.337675], [2.190418, 3.686423, 1.030246], [0.732968, 6.100051, 1.785802], [2.192551, 8.527503, 2.40147], [0.733551, 2.245132, 3.058304], [2.192358, 4.695631, 3.870683], [0.733195, 7.048467, 4.571221], [2.191148, 0.749444, 5.120815], [2.201984, 6.525479, 17.013838], [0.73632, 2.28489, 15.786086], [2.184703, 4.636662, 15.042315], [0.761748, 7.183237, 14.626731], [2.202105, 0.74115, 13.84579], [0.74693, 3.129137, 13.033222], [2.194257, 5.65443, 12.400049], [0.725017, 8.061056, 11.804922], [2.188556, 1.700335, 10.949564], [0.725281, 4.152428, 10.376139], [2.189917, 6.636025, 9.72675], [0.728051, 9.041513, 8.901717], [2.190957, 2.643852, 8.17608], [0.730878, 5.111257, 7.691604], [2.187714, 7.482369, 7.002425], [0.73245, 3.140353, 5.762929], [3.650676, 8.928794, 17.606265], [5.107207, 2.591081, 18.216611], [3.650676, 4.962426, 18.900281], [5.108697, 7.427039, 19.689361], [3.650676, 1.12487, 20.361042], [5.111867, 3.558383, 20.978036], [3.650676, 5.978689, 21.725826], [5.109912, 8.407416, 22.415313], [3.650676, 1.25119, 0.345285], [5.110935, 3.686423, 1.030246], [3.650676, 6.10098, 1.792664], [5.108802, 8.527503, 2.40147], [3.650676, 2.244263, 3.060536], [5.108995, 4.695631, 3.870683], [3.650676, 7.045197, 4.579691], [5.110204, 0.749444, 5.120815], [5.099369, 6.525479, 17.013838], [3.650676, 2.265545, 15.774925], [5.11665, 4.636662, 15.042315], [3.650676, 7.138255, 14.600907], [5.099248, 0.74115, 13.84579], [3.650676, 3.136539, 13.012637], [5.107095, 5.65443, 12.400049], [3.650676, 8.080722, 11.782243], [5.112797, 1.700335, 10.949564], [3.650676, 4.145056, 10.354709], [5.111435, 6.636025, 9.72675], [3.650676, 9.046247, 8.88809], [5.110396, 2.643852, 8.17608], [3.650676, 5.114497, 7.67625], [5.113638, 7.482369, 7.002425], [3.650676, 3.133986, 5.761758], [6.587982, 8.888475, 17.562759], [8.025157, 2.569843, 18.231629], [6.566794, 4.953345, 18.89123], [8.025157, 7.400774, 19.63794], [6.566538, 1.107817, 20.338614], [8.025157, 3.551838, 20.978896], [6.570156, 5.983174, 21.714025], [8.025157, 8.404036, 22.39718], [6.566723, 1.243876, 0.337675], [8.025157, 3.684598, 1.023944], [6.568385, 6.100051, 1.785802], [8.025157, 8.529099, 2.396123], [6.567802, 2.245132, 3.058304], [8.025157, 4.694863, 3.8662], [6.568158, 7.048467, 4.571221], [8.025157, 0.748865, 5.122128], [8.025157, 6.397535, 16.919992], [6.565032, 2.28489, 15.786086], [8.025157, 4.543527, 15.074024], [6.539605, 7.183237, 14.626731], [8.025157, 0.729758, 13.862686], [6.554423, 3.129137, 13.033222], [8.025157, 5.616926, 12.56841], [6.576336, 8.061056, 11.804922], [8.025157, 1.702919, 10.972506], [6.576072, 4.152428, 10.376139], [8.025157, 6.615927, 9.776242], [6.573302, 9.041513, 8.901717], [8.025157, 2.64269, 8.184641], [6.570475, 5.111257, 7.691604], [8.025157, 7.476362, 7.007323], [6.568903, 3.140353, 5.762929]]}}, {"cell": "Σ9(221) tilt boundary with one Ge", "site": "in place of one Au, 0.0 Å from site 1, with like sites only 2.92 Å apart, 10 neighbours at 2.62–2.95 Å and the next at 4.03", "energy_from_the_grain_eV": -0.241, "k_mesh": [4, 4, 2], "energy_eV": -1254832.6075545738, "stress_GPa": [[1.8256, -0.0, -0.0], [-0.0, 1.0297, 0.064], [-0.0, 0.064, 0.4027]], "total_site_moment_bohr_magnetons": 0.0, "start_made_by": "relaxation in the learned potential PET-OMat", "start_angstrom": {"symbols": ["Au", "Au", "Au", "Au", "Au", "Au", "Au", "Au", "Au", "Au", "Au", "Au", "Au", "Au", "Au", "Au", "Ge", "Au", "Au", "Au", "Au", "Au", "Au", "Au", "Au", "Au", "Au", "Au", "Au", "Au", "Au", "Au", "Au", "Au", "Au", "Au", "Au", "Au", "Au", "Au", "Au", "Au", "Au", "Au", "Au", "Au", "Au", "Au", "Au", "Au", "Au", "Au", "Au", "Au", "Au", "Au", "Au", "Au", "Au", "Au", "Au", "Au", "Au", "Au", "Au", "Au", "Au", "Au", "Au", "Au", "Au", "Au", "Au", "Au", "Au", "Au", "Au", "Au", "Au", "Au", "Au", "Au", "Au", "Au", "Au", "Au", "Au", "Au", "Au", "Au", "Au", "Au", "Au", "Au", "Au", "Au"], "cell": [[8.748961, 0.0, 0.0], [0.0, 8.748961, 0.0], [0.0, 0.874896, 22.723757]], "positions": [[0.754025, 8.865637, 17.509419], [2.192516, 2.558036, 18.199505], [0.748793, 4.953998, 18.85492], [2.192516, 7.431377, 19.692467], [0.733718, 1.121827, 20.315108], [2.192516, 3.556013, 20.971072], [0.734753, 5.977302, 21.718179], [2.192516, 8.420537, 22.415392], [0.733926, 1.243286, 0.333688], [2.192516, 3.679348, 1.029858], [0.734643, 6.097499, 1.785277], [2.192516, 8.527506, 2.408313], [0.734267, 2.241107, 3.061552], [2.192516, 4.692543, 3.868288], [0.735609, 7.044282, 4.579267], [2.192516, 0.750697, 5.126772], [2.192516, 6.530249, 17.072107], [0.739224, 2.276472, 15.758587], [2.192516, 4.701832, 15.178735], [0.728139, 7.15043, 14.642522], [2.192516, 0.719655, 13.855903], [0.747796, 3.147197, 13.044515], [2.192516, 5.642091, 12.450792], [0.735921, 8.063825, 11.79982], [2.192516, 1.701339, 10.97722], [0.73735, 4.14497, 10.372806], [2.192516, 6.630554, 9.744595], [0.73598, 9.051098, 8.901063], [2.192516, 2.651323, 8.189994], [0.734364, 5.11508, 7.687078], [2.192516, 7.483279, 7.01268], [0.735031, 3.14075, 5.766753], [3.631007, 8.865637, 17.509419], [5.100175, 2.59025, 18.19137], [3.636239, 4.953998, 18.85492], [5.10442, 7.426111, 19.688138], [3.651315, 1.121827, 20.315108], [5.103945, 3.553872, 20.969481], [3.65028, 5.977302, 21.718179], [5.105995, 8.412184, 22.405393], [3.651107, 1.243286, 0.333688], [5.107785, 3.677718, 1.028489], [3.650389, 6.097499, 1.785277], [5.107241, 8.521251, 2.403467], [3.650765, 2.241107, 3.061552], [5.109065, 4.693778, 3.869399], [3.649424, 7.044282, 4.579267], [5.109092, 0.751052, 5.120952], [5.131404, 6.514238, 17.015749], [3.645809, 2.276472, 15.758587], [5.111375, 4.617393, 15.058494], [3.656894, 7.15043, 14.642522], [5.107488, 0.714896, 13.85599], [3.637237, 3.147197, 13.044515], [5.106936, 5.636836, 12.412283], [3.649111, 8.063825, 11.79982], [5.105088, 1.697539, 10.9699], [3.647683, 4.14497, 10.372806], [5.108229, 6.634768, 9.733676], [3.649052, 9.051098, 8.901063], [5.108317, 2.648238, 8.184819], [3.650669, 5.11508, 7.687078], [5.107752, 7.483865, 7.007151], [3.650002, 3.14075, 5.766753], [6.566997, 8.927975, 17.602699], [8.033818, 2.59025, 18.19137], [6.566997, 4.950421, 18.903388], [8.029574, 7.426111, 19.688138], [6.566997, 1.128709, 20.338815], [8.030048, 3.553872, 20.969481], [6.566997, 5.975798, 21.720132], [8.027999, 8.412184, 22.405393], [6.566997, 1.238347, 0.341072], [8.026208, 3.677718, 1.028489], [6.566997, 6.095773, 1.783039], [8.026753, 8.521251, 2.403467], [6.566997, 2.241896, 3.058428], [8.024928, 4.693778, 3.869399], [6.566997, 7.046293, 4.576048], [8.024901, 0.751052, 5.120952], [8.002589, 6.514238, 17.015749], [6.566997, 2.24659, 15.762777], [8.022619, 4.617393, 15.058494], [6.566997, 7.1088, 14.592323], [8.026505, 0.714896, 13.85599], [6.566997, 3.116038, 13.023896], [8.027058, 5.636836, 12.412283], [6.566997, 8.06702, 11.795282], [8.028906, 1.697539, 10.9699], [6.566997, 4.137755, 10.361619], [8.025764, 6.634768, 9.733676], [6.566997, 9.050377, 8.895821], [8.025677, 2.648238, 8.184819], [6.566997, 5.115976, 7.68265], [8.026242, 7.483865, 7.007151], [6.566997, 3.140039, 5.76533]]}, "relaxed_by_dft_angstrom": {"symbols": ["Au", "Au", "Au", "Au", "Au", "Au", "Au", "Au", "Au", "Au", "Au", "Au", "Au", "Au", "Au", "Au", "Ge", "Au", "Au", "Au", "Au", "Au", "Au", "Au", "Au", "Au", "Au", "Au", "Au", "Au", "Au", "Au", "Au", "Au", "Au", "Au", "Au", "Au", "Au", "Au", "Au", "Au", "Au", "Au", "Au", "Au", "Au", "Au", "Au", "Au", "Au", "Au", "Au", "Au", "Au", "Au", "Au", "Au", "Au", "Au", "Au", "Au", "Au", "Au", "Au", "Au", "Au", "Au", "Au", "Au", "Au", "Au", "Au", "Au", "Au", "Au", "Au", "Au", "Au", "Au", "Au", "Au", "Au", "Au", "Au", "Au", "Au", "Au", "Au", "Au", "Au", "Au", "Au", "Au", "Au", "Au"], "cell": [[8.748961, 0.0, 0.0], [0.0, 8.748961, 0.0], [0.0, 0.874896, 22.723757]], "positions": [[0.755722, 8.864144, 17.526581], [2.192516, 2.560782, 18.213448], [0.757429, 4.971737, 18.830578], [2.192516, 7.417802, 19.682811], [0.733468, 1.113079, 20.329239], [2.192516, 3.555316, 20.960703], [0.735545, 5.971652, 21.713197], [2.192516, 8.403998, 22.409361], [0.732945, 1.244127, 0.331016], [2.192516, 3.679686, 1.022521], [0.735183, 6.097034, 1.789265], [2.192516, 8.529291, 2.396089], [0.735504, 2.242222, 3.05555], [2.192516, 4.691571, 3.867862], [0.735785, 7.041601, 4.577045], [2.192516, 0.745431, 5.116826], [2.192516, 6.563609, 17.037323], [0.737382, 2.278839, 15.771652], [2.192516, 4.703917, 15.188633], [0.724511, 7.146114, 14.641808], [2.192516, 0.717573, 13.867332], [0.749464, 3.143707, 13.049391], [2.192516, 5.634102, 12.448827], [0.739161, 8.06095, 11.809048], [2.192516, 1.699396, 10.97909], [0.737674, 4.141569, 10.369736], [2.192516, 6.630683, 9.742728], [0.735891, 9.049905, 8.905235], [2.192516, 2.647918, 8.185187], [0.733853, 5.113884, 7.683871], [2.192516, 7.483958, 7.009993], [0.734679, 3.133222, 5.764265], [3.62931, 8.864144, 17.526581], [5.09562, 2.593054, 18.207244], [3.627604, 4.971737, 18.830578], [5.112631, 7.422386, 19.695633], [3.651565, 1.113079, 20.329239], [5.096906, 3.560254, 20.961265], [3.649488, 5.971652, 21.713197], [5.105444, 8.404398, 22.411293], [3.652088, 1.244127, 0.331016], [5.106095, 3.681563, 1.025372], [3.649849, 6.097034, 1.789265], [5.108679, 8.523843, 2.398321], [3.649529, 2.242222, 3.05555], [5.109212, 4.690041, 3.870026], [3.649248, 7.041601, 4.577045], [5.108105, 0.745445, 5.110478], [5.141224, 6.52489, 17.010345], [3.647651, 2.278839, 15.771652], [5.111719, 4.61808, 15.049804], [3.660521, 7.146114, 14.641808], [5.105535, 0.716752, 13.862376], [3.635568, 3.143707, 13.049391], [5.107514, 5.637108, 12.403338], [3.645871, 8.06095, 11.809048], [5.102538, 1.699178, 10.972146], [3.647358, 4.141569, 10.369736], [5.107428, 6.637311, 9.730354], [3.649142, 9.049905, 8.905235], [5.108517, 2.648788, 8.18454], [3.65118, 5.113884, 7.683871], [5.106398, 7.489676, 7.006199], [3.650353, 3.133222, 5.764265], [6.566997, 8.941085, 17.628701], [8.038374, 2.593054, 18.207244], [6.566997, 4.951356, 18.904476], [8.021362, 7.422386, 19.695633], [6.566997, 1.131069, 20.363291], [8.037088, 3.560254, 20.961265], [6.566997, 5.970784, 21.726056], [8.028549, 8.404398, 22.411293], [6.566997, 1.246643, 0.340877], [8.027898, 3.681563, 1.025372], [6.566997, 6.097547, 1.789871], [8.025314, 8.523843, 2.398321], [6.566997, 2.244086, 3.053853], [8.024781, 4.690041, 3.870026], [6.566997, 7.040058, 4.579867], [8.025889, 0.745445, 5.110478], [7.99277, 6.52489, 17.010345], [6.566997, 2.250978, 15.775204], [8.022275, 4.61808, 15.049804], [6.566997, 7.109136, 14.578958], [8.028458, 0.716752, 13.862376], [6.566997, 3.11097, 13.025943], [8.026479, 5.637108, 12.403338], [6.566997, 8.073228, 11.793703], [8.031455, 1.699178, 10.972146], [6.566997, 4.137514, 10.360228], [8.026565, 6.637311, 9.730354], [6.566997, 9.051538, 8.901626], [8.025476, 2.648788, 8.18454], [6.566997, 5.116909, 7.679143], [8.027596, 7.489676, 7.006199], [6.566997, 3.130642, 5.764668]]}}, {"cell": "Σ9(221) tilt boundary with one Ge", "site": "interstitial, with like sites only 2.91 Å apart, 8 neighbours at 2.47–2.71 Å and the next at 3.62", "energy_from_the_grain_eV": -0.193, "k_mesh": [4, 4, 2], "energy_eV": -1267995.9734003614, "stress_GPa": [[0.6484, -0.0, -0.0], [-0.0, -0.4502, -0.0345], [-0.0, -0.0345, -1.3911]], "total_site_moment_bohr_magnetons": 0.0, "start_made_by": "relaxation in the learned potential PET-OMat", "start_angstrom": {"symbols": ["Au", "Au", "Au", "Au", "Au", "Au", "Au", "Au", "Au", "Au", "Au", "Au", "Au", "Au", "Au", "Au", "Au", "Au", "Au", "Au", "Au", "Au", "Au", "Au", "Au", "Au", "Au", "Au", "Au", "Au", "Au", "Au", "Au", "Au", "Au", "Au", "Au", "Au", "Au", "Au", "Au", "Au", "Au", "Au", "Au", "Au", "Au", "Au", "Au", "Au", "Au", "Au", "Au", "Au", "Au", "Au", "Au", "Au", "Au", "Au", "Au", "Au", "Au", "Au", "Au", "Au", "Au", "Au", "Au", "Au", "Au", "Au", "Au", "Au", "Au", "Au", "Au", "Au", "Au", "Au", "Au", "Au", "Au", "Au", "Au", "Au", "Au", "Au", "Au", "Au", "Au", "Au", "Au", "Au", "Au", "Au", "Ge"], "cell": [[8.748961, 0.0, 0.0], [0.0, 8.748961, 0.0], [0.0, 0.874896, 22.723757]], "positions": [[0.733886, 8.943901, 17.626239], [2.189755, 2.641989, 18.190941], [0.733886, 4.993734, 18.888626], [2.184291, 7.452972, 19.683343], [0.733886, 1.174564, 20.342878], [2.18913, 3.587427, 20.967445], [0.733886, 6.0019, 21.717393], [2.178319, 8.446227, 22.385254], [0.733886, 1.263934, 0.354538], [2.193099, 3.686252, 1.012562], [0.733886, 6.121305, 1.765258], [2.178637, 8.534763, 2.416797], [0.733886, 2.256653, 3.0708], [2.186107, 4.702634, 3.815941], [0.733886, 7.051545, 4.591756], [2.174218, 0.772593, 5.171032], [2.188162, 6.555697, 17.004909], [0.733886, 2.223639, 15.770137], [2.191133, 4.584017, 15.104662], [0.733886, 7.056077, 14.600686], [2.190533, 0.65564, 13.89845], [0.733886, 3.079775, 13.057123], [2.189369, 5.580224, 12.439426], [0.733886, 8.029164, 11.83458], [2.18239, 1.658007, 11.011402], [0.733886, 4.095357, 10.385105], [2.181683, 6.620081, 9.78887], [0.733886, 9.012946, 8.927997], [2.17192, 2.595054, 8.193414], [0.733886, 5.111351, 7.725092], [2.192098, 7.482383, 7.022088], [0.733886, 3.186211, 5.763873], [3.648868, 8.937824, 17.61898], [5.108367, 2.642967, 18.180209], [3.64589, 4.992164, 18.868181], [5.108367, 7.448274, 19.672819], [3.645624, 1.160364, 20.320525], [5.108367, 3.57558, 20.926802], [3.638371, 6.000565, 21.672211], [5.108367, 8.430695, 22.359372], [3.636604, 1.229923, 0.308022], [5.108367, 3.626565, 0.89019], [3.61825, 6.130066, 1.681605], [5.108367, 8.509425, 2.361057], [3.61845, 2.182023, 3.023684], [5.108367, 4.563192, 3.477583], [3.604183, 7.10534, 4.504599], [5.108367, 0.782606, 5.085788], [5.108367, 6.556545, 17.000156], [3.64775, 2.221276, 15.772233], [5.108367, 4.582738, 15.106316], [3.647729, 7.05478, 14.60105], [5.108367, 0.651434, 13.905696], [3.648198, 3.075478, 13.072335], [5.108367, 5.585323, 12.445684], [3.650248, 8.026411, 11.83537], [5.108367, 1.653274, 11.030681], [3.650645, 4.074989, 10.426146], [5.108367, 6.607292, 9.784297], [3.627433, 9.041166, 8.978291], [5.108367, 2.590588, 8.208267], [3.562301, 5.086406, 7.833078], [5.108367, 7.657136, 7.098346], [3.607184, 3.120851, 5.759053], [6.567865, 8.937824, 17.61898], [8.026979, 2.641989, 18.190941], [6.570843, 4.992164, 18.868181], [8.032442, 7.452972, 19.683343], [6.571109, 1.160364, 20.320525], [8.027604, 3.587427, 20.967445], [6.578362, 6.000565, 21.672211], [8.038414, 8.446227, 22.385254], [6.580129, 1.229923, 0.308022], [8.023634, 3.686252, 1.012562], [6.598483, 6.130066, 1.681605], [8.038096, 8.534763, 2.416797], [6.598283, 2.182023, 3.023684], [8.030626, 4.702634, 3.815941], [6.61255, 7.10534, 4.504599], [8.042515, 0.772593, 5.171032], [8.028571, 6.555697, 17.004909], [6.568984, 2.221276, 15.772233], [8.0256, 4.584017, 15.104662], [6.569004, 7.05478, 14.60105], [8.026201, 0.65564, 13.89845], [6.568536, 3.075478, 13.072335], [8.027364, 5.580224, 12.439426], [6.566486, 8.026411, 11.83537], [8.034343, 1.658007, 11.011402], [6.566088, 4.074989, 10.426146], [8.03505, 6.620081, 9.78887], [6.5893, 9.041166, 8.978291], [8.044813, 2.595054, 8.193414], [6.654433, 5.086406, 7.833078], [8.024635, 7.482383, 7.022088], [6.609549, 3.120851, 5.759053], [5.108367, 5.365321, 5.834542]]}, "relaxed_by_dft_angstrom": {"symbols": ["Au", "Au", "Au", "Au", "Au", "Au", "Au", "Au", "Au", "Au", "Au", "Au", "Au", "Au", "Au", "Au", "Au", "Au", "Au", "Au", "Au", "Au", "Au", "Au", "Au", "Au", "Au", "Au", "Au", "Au", "Au", "Au", "Au", "Au", "Au", "Au", "Au", "Au", "Au", "Au", "Au", "Au", "Au", "Au", "Au", "Au", "Au", "Au", "Au", "Au", "Au", "Au", "Au", "Au", "Au", "Au", "Au", "Au", "Au", "Au", "Au", "Au", "Au", "Au", "Au", "Au", "Au", "Au", "Au", "Au", "Au", "Au", "Au", "Au", "Au", "Au", "Au", "Au", "Au", "Au", "Au", "Au", "Au", "Au", "Au", "Au", "Au", "Au", "Au", "Au", "Au", "Au", "Au", "Au", "Au", "Au", "Ge"], "cell": [[8.748961, 0.0, 0.0], [0.0, 8.748961, 0.0], [0.0, 0.874896, 22.723757]], "positions": [[0.733886, 8.949099, 17.628737], [2.190524, 2.641696, 18.192578], [0.733886, 4.996963, 18.881148], [2.184962, 7.448659, 19.686564], [0.733886, 1.166463, 20.345951], [2.188849, 3.582503, 20.953976], [0.733886, 5.990875, 21.714335], [2.180533, 8.434543, 22.385009], [0.733886, 1.266905, 0.340222], [2.195616, 3.688182, 1.002623], [0.733886, 6.114929, 1.764915], [2.180568, 8.538363, 2.390619], [0.733886, 2.262498, 3.05584], [2.183675, 4.697508, 3.814594], [0.733886, 7.046571, 4.580453], [2.175102, 0.766317, 5.141335], [2.189665, 6.566991, 17.006986], [0.733886, 2.230896, 15.774619], [2.190489, 4.591202, 15.109827], [0.733886, 7.065577, 14.60492], [2.18883, 0.662237, 13.899397], [0.733886, 3.088475, 13.064007], [2.188862, 5.580596, 12.441273], [0.733886, 8.024908, 11.838199], [2.183173, 1.661579, 11.020192], [0.733886, 4.097109, 10.387258], [2.183334, 6.614347, 9.785509], [0.733886, 9.005696, 8.947535], [2.169074, 2.587131, 8.205869], [0.733886, 5.107249, 7.717583], [2.187337, 7.494773, 7.017411], [0.733886, 3.168394, 5.764997], [3.65037, 8.939129, 17.621262], [5.108367, 2.63662, 18.184523], [3.647797, 4.989069, 18.861865], [5.108367, 7.441144, 19.673012], [3.64548, 1.151404, 20.326999], [5.108367, 3.571264, 20.920141], [3.642489, 5.992704, 21.673554], [5.108367, 8.424529, 22.361675], [3.641108, 1.244396, 0.300815], [5.108367, 3.64398, 0.899295], [3.623955, 6.132059, 1.695276], [5.108367, 8.520243, 2.349728], [3.61994, 2.196679, 3.022996], [5.108367, 4.566106, 3.504514], [3.599972, 7.107234, 4.509238], [5.108367, 0.787509, 5.070206], [5.108367, 6.558402, 16.9986], [3.647643, 2.225611, 15.777854], [5.108367, 4.58561, 15.102405], [3.647391, 7.057254, 14.60104], [5.108367, 0.655118, 13.91068], [3.648565, 3.07611, 13.078361], [5.108367, 5.588152, 12.443902], [3.651163, 8.02656, 11.839789], [5.108367, 1.657295, 11.030294], [3.65095, 4.077532, 10.431576], [5.108367, 6.604938, 9.772184], [3.628019, 9.033251, 8.987686], [5.108367, 2.577806, 8.210133], [3.5512, 5.079471, 7.835639], [5.108367, 7.666215, 7.086281], [3.597932, 3.111867, 5.771271], [6.566363, 8.939129, 17.621262], [8.026209, 2.641696, 18.192578], [6.568936, 4.989069, 18.861865], [8.031771, 7.448659, 19.686564], [6.571253, 1.151404, 20.326999], [8.027885, 3.582503, 20.953976], [6.574245, 5.992704, 21.673554], [8.0362, 8.434543, 22.385009], [6.575625, 1.244396, 0.300815], [8.021117, 3.688182, 1.002623], [6.592778, 6.132059, 1.695276], [8.036166, 8.538363, 2.390619], [6.596794, 2.196679, 3.022996], [8.033058, 4.697508, 3.814594], [6.616762, 7.107234, 4.509238], [8.041632, 0.766317, 5.141335], [8.027068, 6.566991, 17.006986], [6.569091, 2.225611, 15.777854], [8.026244, 4.591202, 15.109827], [6.569343, 7.057254, 14.60104], [8.027903, 0.662237, 13.899397], [6.568168, 3.07611, 13.078361], [8.027872, 5.580596, 12.441273], [6.565571, 8.02656, 11.839789], [8.03356, 1.661579, 11.020192], [6.565783, 4.077532, 10.431576], [8.033399, 6.614347, 9.785509], [6.588714, 9.033251, 8.987686], [8.04766, 2.587131, 8.205869], [6.665533, 5.079471, 7.835639], [8.029396, 7.494773, 7.017411], [6.618801, 3.111867, 5.771271], [5.108367, 5.360731, 5.847429]]}}, {"cell": "Σ9(221) tilt boundary with one Ge", "site": "in place of one Au, 0.1 Å from site 10, with like sites only 2.92 Å apart, 12 neighbours at 2.76–3.20 Å and the next at 4.02", "energy_from_the_grain_eV": -0.056, "k_mesh": [4, 4, 2], "energy_eV": -1254832.4238180013, "stress_GPa": [[1.6794, -0.0, -0.0], [-0.0, 0.8387, 0.0779], [-0.0, 0.0779, 0.0135]], "total_site_moment_bohr_magnetons": 0.0, "start_made_by": "relaxation in the learned potential PET-OMat", "start_angstrom": {"symbols": ["Au", "Au", "Au", "Au", "Au", "Au", "Au", "Au", "Au", "Au", "Au", "Au", "Au", "Au", "Au", "Au", "Au", "Au", "Au", "Au", "Au", "Au", "Au", "Au", "Au", "Au", "Au", "Au", "Au", "Au", "Au", "Au", "Au", "Au", "Au", "Au", "Au", "Au", "Au", "Au", "Au", "Au", "Au", "Au", "Au", "Au", "Au", "Au", "Au", "Au", "Au", "Au", "Au", "Au", "Au", "Au", "Au", "Au", "Au", "Au", "Au", "Au", "Au", "Au", "Au", "Au", "Au", "Au", "Au", "Au", "Au", "Au", "Au", "Au", "Au", "Au", "Au", "Au", "Au", "Au", "Au", "Au", "Au", "Au", "Au", "Au", "Ge", "Au", "Au", "Au", "Au", "Au", "Au", "Au", "Au", "Au"], "cell": [[8.748961, 0.0, 0.0], [0.0, 8.748961, 0.0], [0.0, 0.874896, 22.723757]], "positions": [[0.732276, 8.921378, 17.596025], [2.191751, 2.621996, 18.194074], [0.734095, 4.972562, 18.904377], [2.19108, 7.443011, 19.698391], [0.733894, 1.142239, 20.339228], [2.189905, 3.571562, 20.982268], [0.733541, 5.995568, 21.725546], [2.191989, 8.430052, 22.41427], [0.734438, 1.256941, 0.343049], [2.192733, 3.695216, 1.034866], [0.73453, 6.112843, 1.783526], [2.192897, 8.538712, 2.409598], [0.735738, 2.254258, 3.060224], [2.19253, 4.708777, 3.865595], [0.73709, 7.061403, 4.569824], [2.193734, 0.762445, 5.132042], [2.203807, 6.522192, 17.025751], [0.725748, 2.254332, 15.769139], [2.185613, 4.597909, 15.066627], [0.746624, 7.130665, 14.652009], [2.207178, 0.670504, 13.882606], [0.750608, 3.052733, 13.023918], [2.172453, 5.603569, 12.41451], [0.729732, 8.040495, 11.817851], [2.198349, 1.676598, 10.955648], [0.731217, 4.121199, 10.357062], [2.187128, 6.627805, 9.73931], [0.732378, 9.047104, 8.889249], [2.193739, 2.639114, 8.169457], [0.734425, 5.119138, 7.671777], [2.192444, 7.482321, 7.006721], [0.734788, 3.153826, 5.75655], [3.650677, 8.930261, 17.615398], [5.109602, 2.621996, 18.194074], [3.650677, 4.973983, 18.916229], [5.110273, 7.443011, 19.698391], [3.650677, 1.150669, 20.346635], [5.111448, 3.571562, 20.982268], [3.650677, 5.996877, 21.728436], [5.109364, 8.430052, 22.41427], [3.650677, 1.259158, 0.345779], [5.10862, 3.695216, 1.034866], [3.650677, 6.114204, 1.785652], [5.108456, 8.538712, 2.409598], [3.650677, 2.252161, 3.063391], [5.108823, 4.708777, 3.865595], [3.650677, 7.05959, 4.576212], [5.107619, 0.762445, 5.132042], [5.097546, 6.522192, 17.025751], [3.650677, 2.240967, 15.766828], [5.11574, 4.597909, 15.066627], [3.650677, 7.052424, 14.590197], [5.094175, 0.670504, 13.882606], [3.650677, 3.092625, 13.026555], [5.1289, 5.603569, 12.41451], [3.650677, 8.041662, 11.802526], [5.103004, 1.676598, 10.955648], [3.650677, 4.13047, 10.363182], [5.114225, 6.627805, 9.73931], [3.650677, 9.037163, 8.899545], [5.107614, 2.639114, 8.169457], [3.650677, 5.113907, 7.694294], [5.108909, 7.482321, 7.006721], [3.650677, 3.158337, 5.757361], [6.569077, 8.921378, 17.596025], [8.025157, 2.61438, 18.201631], [6.567258, 4.972562, 18.904377], [8.025157, 7.4356, 19.683262], [6.567459, 1.142239, 20.339228], [8.025157, 3.570132, 20.981688], [6.567812, 5.995568, 21.725546], [8.025157, 8.426368, 22.406256], [6.566915, 1.256941, 0.343049], [8.025157, 3.694568, 1.033364], [6.566823, 6.112843, 1.783526], [8.025157, 8.53646, 2.401341], [6.565615, 2.254258, 3.060224], [8.025157, 4.710165, 3.865457], [6.564263, 7.061403, 4.569824], [8.025157, 0.767591, 5.114272], [8.025157, 6.496055, 17.009362], [6.575605, 2.254332, 15.769139], [8.025157, 4.638317, 14.962846], [6.554729, 7.130665, 14.652009], [8.025157, 0.682811, 13.881481], [6.550745, 3.052733, 13.023918], [8.025157, 5.606933, 12.324718], [6.571621, 8.040495, 11.817851], [8.025157, 1.670522, 10.960741], [6.570136, 4.121199, 10.357062], [8.025157, 6.631136, 9.723303], [6.568975, 9.047104, 8.889249], [8.025157, 2.646832, 8.16959], [6.566928, 5.119138, 7.671777], [8.025157, 7.492421, 6.987919], [6.566565, 3.153826, 5.75655]]}, "relaxed_by_dft_angstrom": {"symbols": ["Au", "Au", "Au", "Au", "Au", "Au", "Au", "Au", "Au", "Au", "Au", "Au", "Au", "Au", "Au", "Au", "Au", "Au", "Au", "Au", "Au", "Au", "Au", "Au", "Au", "Au", "Au", "Au", "Au", "Au", "Au", "Au", "Au", "Au", "Au", "Au", "Au", "Au", "Au", "Au", "Au", "Au", "Au", "Au", "Au", "Au", "Au", "Au", "Au", "Au", "Au", "Au", "Au", "Au", "Au", "Au", "Au", "Au", "Au", "Au", "Au", "Au", "Au", "Au", "Au", "Au", "Au", "Au", "Au", "Au", "Au", "Au", "Au", "Au", "Au", "Au", "Au", "Au", "Au", "Au", "Au", "Au", "Au", "Au", "Au", "Au", "Ge", "Au", "Au", "Au", "Au", "Au", "Au", "Au", "Au", "Au"], "cell": [[8.748961, 0.0, 0.0], [0.0, 8.748961, 0.0], [0.0, 0.874896, 22.723757]], "positions": [[0.731702, 8.928666, 17.594905], [2.191803, 2.622158, 18.193657], [0.73467, 4.973528, 18.903255], [2.189281, 7.44537, 19.697231], [0.734246, 1.141651, 20.347608], [2.190761, 3.571234, 20.980285], [0.733927, 5.993003, 21.725921], [2.192513, 8.424392, 22.415386], [0.734552, 1.260163, 0.34629], [2.193211, 3.696455, 1.033041], [0.734808, 6.110657, 1.786282], [2.1936, 8.53819, 2.403175], [0.736734, 2.254599, 3.063343], [2.192794, 4.704379, 3.869429], [0.735497, 7.058147, 4.567211], [2.191942, 0.75887, 5.126504], [2.204891, 6.52552, 17.025332], [0.720897, 2.270544, 15.768275], [2.185339, 4.607336, 15.060463], [0.751065, 7.149151, 14.667004], [2.205371, 0.679359, 13.87547], [0.750158, 3.063211, 13.024218], [2.177635, 5.606675, 12.406387], [0.727372, 8.022368, 11.831204], [2.195198, 1.667339, 10.956743], [0.72986, 4.114499, 10.373235], [2.193851, 6.631043, 9.731184], [0.731263, 9.039999, 8.888814], [2.194963, 2.635413, 8.173001], [0.733152, 5.111379, 7.693227], [2.191703, 7.478999, 6.99862], [0.733797, 3.153048, 5.763196], [3.650677, 8.934229, 17.615534], [5.109551, 2.622158, 18.193657], [3.650677, 4.973175, 18.911214], [5.112072, 7.44537, 19.697231], [3.650677, 1.147378, 20.351244], [5.110592, 3.571234, 20.980285], [3.650677, 5.994076, 21.724492], [5.10884, 8.424392, 22.415386], [3.650677, 1.261705, 0.342893], [5.108143, 3.696455, 1.033041], [3.650677, 6.110105, 1.789429], [5.107753, 8.53819, 2.403175], [3.650677, 2.250692, 3.060829], [5.108559, 4.704379, 3.869429], [3.650677, 7.056775, 4.572873], [5.109411, 0.75887, 5.126504], [5.096462, 6.52552, 17.025332], [3.650677, 2.244247, 15.765053], [5.116014, 4.607336, 15.060463], [3.650677, 7.062995, 14.588671], [5.095983, 0.679359, 13.87547], [3.650677, 3.095704, 13.024133], [5.123718, 5.606675, 12.406387], [3.650677, 8.041942, 11.800652], [5.106155, 1.667339, 10.956743], [3.650677, 4.12524, 10.360265], [5.107503, 6.631043, 9.731184], [3.650677, 9.038465, 8.890054], [5.10639, 2.635413, 8.173001], [3.650677, 5.112183, 7.691056], [5.109651, 7.478999, 6.99862], [3.650677, 3.147109, 5.759821], [6.569651, 8.928666, 17.594905], [8.025157, 2.614633, 18.205832], [6.566684, 4.973528, 18.903255], [8.025157, 7.435539, 19.683374], [6.567107, 1.141651, 20.347608], [8.025157, 3.570088, 20.981943], [6.567427, 5.993003, 21.725921], [8.025157, 8.421914, 22.407935], [6.566802, 1.260163, 0.34629], [8.025157, 3.695903, 1.035563], [6.566545, 6.110657, 1.786282], [8.025157, 8.537279, 2.398281], [6.564619, 2.254599, 3.063343], [8.025157, 4.705679, 3.867555], [6.565856, 7.058147, 4.567211], [8.025157, 0.762202, 5.115016], [8.025157, 6.497125, 17.009609], [6.580456, 2.270544, 15.768275], [8.025157, 4.671769, 14.925691], [6.550288, 7.149151, 14.667004], [8.025157, 0.692908, 13.879103], [6.551196, 3.063211, 13.024218], [8.025157, 5.596293, 12.290957], [6.573981, 8.022368, 11.831204], [8.025157, 1.652558, 10.963841], [6.571493, 4.114499, 10.373235], [8.025157, 6.632801, 9.732987], [6.57009, 9.039999, 8.888814], [8.025157, 2.642386, 8.173924], [6.568201, 5.111379, 7.693227], [8.025157, 7.481896, 6.98801], [6.567556, 3.153048, 5.763196]]}}, {"cell": "clean Σ11(113) tilt boundary", "k_mesh": [4, 4, 2], "energy_eV": -1263695.1050534805, "stress_GPa": [[1.6013, 0.0228, -0.0602], [0.0228, 1.009, -0.0839], [-0.0602, -0.0839, 0.1366]], "total_site_moment_bohr_magnetons": 0.0, "start_made_by": "relaxation in the learned potential PET-OMat", "start_angstrom": {"symbols": ["Au", "Au", "Au", "Au", "Au", "Au", "Au", "Au", "Au", "Au", "Au", "Au", "Au", "Au", "Au", "Au", "Au", "Au", "Au", "Au", "Au", "Au", "Au", "Au", "Au", "Au", "Au", "Au", "Au", "Au", "Au", "Au", "Au", "Au", "Au", "Au", "Au", "Au", "Au", "Au", "Au", "Au", "Au", "Au", "Au", "Au", "Au", "Au", "Au", "Au", "Au", "Au", "Au", "Au", "Au", "Au", "Au", "Au", "Au", "Au", "Au", "Au", "Au", "Au", "Au", "Au", "Au", "Au", "Au", "Au", "Au", "Au", "Au", "Au", "Au", "Au", "Au", "Au", "Au", "Au", "Au", "Au", "Au", "Au", "Au", "Au", "Au", "Au", "Au", "Au", "Au", "Au", "Au", "Au", "Au", "Au"], "cell": [[8.748961, 0.0, -0.0], [0.0, 9.672341, 0.0], [-1.45816, 0.322411, 20.203903]], "positions": [[1.474496, 0.889188, 15.903014], [1.472455, 3.501271, 17.052538], [0.012107, 1.27836, 18.371809], [0.009896, 3.880504, 19.562474], [2.925532, 1.340649, 0.649553], [2.923322, 3.942793, 1.840217], [1.462973, 1.719882, 3.159488], [1.460933, 4.331966, 4.309012], [0.013176, 3.117841, 14.535569], [1.46879, 0.89803, 13.159774], [1.469209, 3.515287, 12.022887], [0.009664, 1.307419, 10.686783], [2.925765, 3.913735, 9.525243], [1.46622, 1.705866, 8.18914], [1.466639, 4.323123, 7.052253], [2.922253, 2.103312, 5.676458], [2.932656, 5.725358, 15.903014], [2.930615, 8.337442, 17.052538], [1.470267, 6.114531, 18.371809], [1.468057, 8.716675, 19.562474], [4.383692, 6.17682, 0.649553], [4.381482, 8.778964, 1.840217], [2.921134, 6.556053, 3.159488], [2.919093, 9.168136, 4.309012], [1.471336, 7.954012, 14.535569], [2.92695, 5.734201, 13.159774], [2.927369, 8.351458, 12.022887], [1.467824, 6.143589, 10.686783], [4.383925, 8.749905, 9.525243], [2.92438, 6.542037, 8.18914], [2.924799, 9.159294, 7.052253], [4.380413, 6.939483, 5.676458], [4.390816, 0.889188, 15.903014], [4.388776, 3.501271, 17.052538], [2.928428, 1.27836, 18.371809], [2.926217, 3.880504, 19.562474], [5.841853, 1.340649, 0.649553], [5.839642, 3.942793, 1.840217], [4.379294, 1.719882, 3.159488], [4.377253, 4.331966, 4.309012], [2.929496, 3.117841, 14.535569], [4.38511, 0.89803, 13.159774], [4.385529, 3.515287, 12.022887], [2.925984, 1.307419, 10.686783], [5.842086, 3.913735, 9.525243], [4.382541, 1.705866, 8.18914], [4.382959, 4.323123, 7.052253], [5.838574, 2.103312, 5.676458], [5.848977, 5.725358, 15.903014], [5.846936, 8.337442, 17.052538], [4.386588, 6.114531, 18.371809], [4.384377, 8.716675, 19.562474], [7.300013, 6.17682, 0.649553], [7.297802, 8.778964, 1.840217], [5.837454, 6.556053, 3.159488], [5.835413, 9.168136, 4.309012], [4.387656, 7.954012, 14.535569], [5.84327, 5.734201, 13.159774], [5.843689, 8.351458, 12.022887], [4.384144, 6.143589, 10.686783], [7.300246, 8.749905, 9.525243], [5.840701, 6.542037, 8.18914], [5.84112, 9.159294, 7.052253], [7.296734, 6.939483, 5.676458], [7.307137, 0.889188, 15.903014], [7.305096, 3.501271, 17.052538], [5.844748, 1.27836, 18.371809], [5.842537, 3.880504, 19.562474], [0.009212, 1.340649, 0.649553], [0.007001, 3.942793, 1.840217], [7.295614, 1.719882, 3.159488], [7.293574, 4.331966, 4.309012], [5.845817, 3.117841, 14.535569], [7.301431, 0.89803, 13.159774], [7.30185, 3.515287, 12.022887], [5.842305, 1.307419, 10.686783], [0.009445, 3.913735, 9.525243], [7.298861, 1.705866, 8.18914], [7.29928, 4.323123, 7.052253], [0.005933, 2.103312, 5.676458], [0.016336, 5.725358, 15.903014], [0.014295, 8.337442, 17.052538], [7.302908, 6.114531, 18.371809], [7.300698, 8.716675, 19.562474], [1.467372, 6.17682, 0.649553], [1.465161, 8.778964, 1.840217], [0.004813, 6.556053, 3.159488], [0.002772, 9.168136, 4.309012], [7.303977, 7.954012, 14.535569], [0.010629, 5.734201, 13.159774], [0.011048, 8.351458, 12.022887], [7.300465, 6.143589, 10.686783], [1.467605, 8.749905, 9.525243], [0.00806, 6.542037, 8.18914], [0.008479, 9.159294, 7.052253], [1.464093, 6.939483, 5.676458]]}, "relaxed_by_dft_angstrom": {"symbols": ["Au", "Au", "Au", "Au", "Au", "Au", "Au", "Au", "Au", "Au", "Au", "Au", "Au", "Au", "Au", "Au", "Au", "Au", "Au", "Au", "Au", "Au", "Au", "Au", "Au", "Au", "Au", "Au", "Au", "Au", "Au", "Au", "Au", "Au", "Au", "Au", "Au", "Au", "Au", "Au", "Au", "Au", "Au", "Au", "Au", "Au", "Au", "Au", "Au", "Au", "Au", "Au", "Au", "Au", "Au", "Au", "Au", "Au", "Au", "Au", "Au", "Au", "Au", "Au", "Au", "Au", "Au", "Au", "Au", "Au", "Au", "Au", "Au", "Au", "Au", "Au", "Au", "Au", "Au", "Au", "Au", "Au", "Au", "Au", "Au", "Au", "Au", "Au", "Au", "Au", "Au", "Au", "Au", "Au", "Au", "Au"], "cell": [[8.748961, 0.0, 0.0], [0.0, 9.672341, 0.0], [-1.45816, 0.322411, 20.203903]], "positions": [[1.462733, 0.82337, 15.901835], [1.465332, 3.448402, 17.048125], [0.008065, 1.247848, 18.374719], [0.009498, 3.867455, 19.557189], [2.92593, 1.353698, 0.654838], [2.927363, 3.973306, 1.837307], [1.470097, 1.772751, 3.163901], [1.472696, 4.397784, 4.310191], [0.010022, 3.039723, 14.536268], [1.473554, 0.843399, 13.15572], [1.470501, 3.47619, 12.028495], [0.010741, 1.298794, 10.679949], [2.924688, 3.92236, 9.532078], [1.464928, 1.744964, 8.183531], [1.461875, 4.377754, 7.056307], [2.925407, 2.181431, 5.675758], [2.920893, 5.65954, 15.901835], [2.923492, 8.284573, 17.048125], [1.466226, 6.084018, 18.374719], [1.467659, 8.703626, 19.557189], [4.384091, 6.189869, 0.654838], [4.385524, 8.809476, 1.837307], [2.928257, 6.608922, 3.163901], [2.930856, 9.233954, 4.310191], [1.468182, 7.875893, 14.536268], [2.931714, 5.67957, 13.15572], [2.928662, 8.31236, 12.028495], [1.468901, 6.134964, 10.679949], [4.382848, 8.75853, 9.532078], [2.923088, 6.581134, 8.183531], [2.920035, 9.213925, 7.056307], [4.383567, 7.017601, 5.675758], [4.379053, 0.82337, 15.901835], [4.381652, 3.448402, 17.048125], [2.924386, 1.247848, 18.374719], [2.925819, 3.867455, 19.557189], [5.842251, 1.353698, 0.654838], [5.843684, 3.973306, 1.837307], [4.386417, 1.772751, 3.163901], [4.389017, 4.397784, 4.310191], [2.926343, 3.039723, 14.536268], [4.389874, 0.843399, 13.15572], [4.386822, 3.47619, 12.028495], [2.927061, 1.298794, 10.679949], [5.841008, 3.92236, 9.532078], [4.381248, 1.744964, 8.183531], [4.378195, 4.377754, 7.056307], [5.841727, 2.181431, 5.675758], [5.837213, 5.65954, 15.901835], [5.839812, 8.284573, 17.048125], [4.382546, 6.084018, 18.374719], [4.383979, 8.703626, 19.557189], [7.300411, 6.189869, 0.654838], [7.301844, 8.809476, 1.837307], [5.844578, 6.608922, 3.163901], [5.847177, 9.233954, 4.310191], [4.384503, 7.875893, 14.536268], [5.848035, 5.67957, 13.15572], [5.844982, 8.31236, 12.028495], [4.385221, 6.134964, 10.679949], [7.299168, 8.75853, 9.532078], [5.839408, 6.581134, 8.183531], [5.836355, 9.213925, 7.056307], [7.299887, 7.017601, 5.675758], [7.295373, 0.82337, 15.901835], [7.297973, 3.448402, 17.048125], [5.840706, 1.247848, 18.374719], [5.842139, 3.867455, 19.557189], [0.00961, 1.353698, 0.654838], [0.011043, 3.973306, 1.837307], [7.302738, 1.772751, 3.163901], [7.305337, 4.397784, 4.310191], [5.842663, 3.039723, 14.536268], [7.306195, 0.843399, 13.15572], [7.303142, 3.47619, 12.028495], [5.843382, 1.298794, 10.679949], [0.008368, 3.92236, 9.532078], [7.297568, 1.744964, 8.183531], [7.294516, 4.377754, 7.056307], [0.009086, 2.181431, 5.675758], [0.004572, 5.65954, 15.901835], [0.007172, 8.284573, 17.048125], [7.298866, 6.084018, 18.374719], [7.300299, 8.703626, 19.557189], [1.46777, 6.189869, 0.654838], [1.469203, 8.809476, 1.837307], [0.011937, 6.608922, 3.163901], [0.014536, 9.233954, 4.310191], [7.300823, 7.875893, 14.536268], [0.015394, 5.67957, 13.15572], [0.012341, 8.31236, 12.028495], [7.301542, 6.134964, 10.679949], [1.466528, 8.75853, 9.532078], [0.006767, 6.581134, 8.183531], [0.003715, 9.213925, 7.056307], [1.467247, 7.017601, 5.675758]]}}, {"cell": "Σ11(113) tilt boundary with one Ge", "site": "in place of one Au, 0.1 Å from site 1, with like sites only 2.75 Å apart, 11 neighbours at 2.61–3.16 Å and the next at 3.95", "energy_from_the_grain_eV": -0.226, "k_mesh": [4, 4, 2], "energy_eV": -1254834.0518879213, "stress_GPa": [[1.4792, 0.0236, -0.0098], [0.0236, 1.0083, -0.0767], [-0.0098, -0.0767, 0.1886]], "total_site_moment_bohr_magnetons": 0.0, "start_made_by": "relaxation in the learned potential PET-OMat", "start_angstrom": {"symbols": ["Au", "Au", "Au", "Au", "Au", "Au", "Au", "Au", "Au", "Au", "Au", "Au", "Au", "Au", "Au", "Au", "Au", "Au", "Au", "Au", "Au", "Au", "Au", "Au", "Au", "Au", "Au", "Au", "Au", "Au", "Au", "Au", "Au", "Au", "Au", "Au", "Au", "Au", "Au", "Au", "Au", "Au", "Au", "Au", "Au", "Au", "Ge", "Au", "Au", "Au", "Au", "Au", "Au", "Au", "Au", "Au", "Au", "Au", "Au", "Au", "Au", "Au", "Au", "Au", "Au", "Au", "Au", "Au", "Au", "Au", "Au", "Au", "Au", "Au", "Au", "Au", "Au", "Au", "Au", "Au", "Au", "Au", "Au", "Au", "Au", "Au", "Au", "Au", "Au", "Au", "Au", "Au", "Au", "Au", "Au", "Au"], "cell": [[8.748961, 0.0, 0.0], [0.0, 9.672341, 0.0], [-1.45816, 0.322411, 20.203903]], "positions": [[1.460695, 0.811301, 15.904872], [1.463624, 3.434413, 17.059189], [0.008734, 1.235088, 18.375471], [0.011897, 3.854657, 19.570717], [2.927196, 1.346284, 0.655931], [2.942677, 3.964019, 1.883531], [1.46173, 1.765499, 3.14339], [1.467395, 4.389634, 4.321017], [0.009168, 3.030452, 14.547927], [1.476003, 0.842715, 13.157434], [1.477071, 3.48271, 12.042809], [0.014095, 1.326796, 10.690941], [2.924568, 3.951315, 9.528188], [1.464122, 1.770649, 8.189756], [1.484103, 4.394516, 7.056965], [2.895151, 2.141171, 5.652709], [2.915254, 5.64445, 15.904999], [2.921307, 8.268058, 17.051308], [1.464687, 6.06685, 18.382369], [1.468242, 8.687219, 19.557626], [4.381549, 6.172583, 0.666983], [4.386358, 8.798572, 1.832072], [2.93535, 6.582655, 3.17961], [2.922274, 9.231407, 4.285612], [1.467989, 7.869322, 14.541177], [2.937814, 5.685142, 13.15631], [2.933555, 8.322373, 12.026006], [1.474875, 6.155881, 10.687869], [4.386515, 8.792788, 9.523825], [2.923797, 6.6228, 8.1777], [2.92486, 9.259646, 7.05839], [4.385853, 7.124557, 5.664539], [4.375816, 0.81051, 15.90337], [4.377543, 3.434218, 17.058], [2.924307, 1.236224, 18.378288], [2.925087, 3.856819, 19.577548], [5.839875, 1.345888, 0.65617], [5.824176, 3.964241, 1.882298], [4.38654, 1.786174, 3.165925], [4.382453, 4.399028, 4.495778], [2.926758, 3.034394, 14.541201], [4.390692, 0.844338, 13.156502], [4.390373, 3.482872, 12.026451], [2.939492, 1.318929, 10.672014], [5.855585, 3.950643, 9.531237], [4.383399, 1.859053, 8.129654], [4.396437, 4.520631, 7.123432], [5.867939, 2.145976, 5.652664], [5.831481, 5.644704, 15.905367], [5.836888, 8.266782, 17.052032], [4.379795, 6.065723, 18.382195], [4.382968, 8.686948, 19.556801], [7.293172, 6.166841, 0.666724], [7.303554, 8.790018, 1.827707], [5.834865, 6.583419, 3.178668], [5.859964, 9.233199, 4.285306], [4.382977, 7.869405, 14.538112], [5.850982, 5.685011, 13.156555], [5.846155, 8.322594, 12.025491], [4.392452, 6.153256, 10.677949], [7.306971, 8.791426, 9.538529], [5.855545, 6.626896, 8.178757], [5.836188, 9.262298, 7.057407], [7.308883, 7.033975, 5.677599], [7.290899, 0.809801, 15.904875], [7.293144, 3.432783, 17.053126], [5.837852, 1.234602, 18.375862], [5.838105, 3.854132, 19.571159], [0.009238, 1.340295, 0.642894], [0.009317, 3.966865, 1.84591], [7.311576, 1.766517, 3.143007], [7.299027, 4.390054, 4.321471], [5.83766, 3.033289, 14.539761], [7.306695, 0.842806, 13.157304], [7.305693, 3.482638, 12.044159], [5.837676, 1.318733, 10.67288], [0.016049, 3.947518, 9.544993], [7.303702, 1.771729, 8.189686], [7.292588, 4.397534, 7.058532], [0.007603, 2.19409, 5.67499], [-0.001998, 5.64551, 15.909922], [0.004935, 8.268662, 17.052197], [7.2962, 6.062757, 18.38487], [7.300458, 8.681893, 19.55543], [1.469777, 6.16648, 0.667386], [1.469079, 8.789871, 1.828202], [0.010462, 6.601856, 3.170482], [0.01665, 9.235701, 4.307197], [7.297862, 7.869689, 14.540965], [0.020375, 5.680881, 13.164713], [0.014974, 8.318726, 12.03516], [7.310202, 6.155499, 10.688235], [1.467216, 8.790533, 9.538596], [0.015857, 6.607474, 8.193691], [0.005799, 9.236603, 7.05694], [1.463801, 7.032132, 5.678472]]}, "relaxed_by_dft_angstrom": {"symbols": ["Au", "Au", "Au", "Au", "Au", "Au", "Au", "Au", "Au", "Au", "Au", "Au", "Au", "Au", "Au", "Au", "Au", "Au", "Au", "Au", "Au", "Au", "Au", "Au", "Au", "Au", "Au", "Au", "Au", "Au", "Au", "Au", "Au", "Au", "Au", "Au", "Au", "Au", "Au", "Au", "Au", "Au", "Au", "Au", "Au", "Au", "Ge", "Au", "Au", "Au", "Au", "Au", "Au", "Au", "Au", "Au", "Au", "Au", "Au", "Au", "Au", "Au", "Au", "Au", "Au", "Au", "Au", "Au", "Au", "Au", "Au", "Au", "Au", "Au", "Au", "Au", "Au", "Au", "Au", "Au", "Au", "Au", "Au", "Au", "Au", "Au", "Au", "Au", "Au", "Au", "Au", "Au", "Au", "Au", "Au", "Au"], "cell": [[8.748961, 0.0, 0.0], [0.0, 9.672341, 0.0], [-1.45816, 0.322411, 20.203903]], "positions": [[1.464106, 0.811131, 15.903177], [1.464629, 3.431725, 17.059708], [0.007519, 1.229932, 18.37805], [0.010669, 3.853925, 19.572335], [2.926648, 1.347743, 0.660576], [2.942209, 3.969895, 1.884843], [1.465394, 1.77614, 3.151754], [1.471705, 4.402155, 4.321701], [0.009458, 3.038612, 14.543212], [1.473949, 0.853873, 13.154924], [1.476472, 3.488538, 12.02991], [0.012511, 1.322054, 10.688585], [2.924089, 3.950338, 9.511531], [1.465568, 1.7575, 8.191341], [1.476927, 4.389031, 7.059433], [2.89298, 2.138618, 5.664133], [2.920529, 5.643326, 15.91033], [2.923522, 8.268553, 17.050834], [1.464264, 6.066526, 18.377191], [1.466133, 8.688252, 19.560234], [4.382522, 6.175793, 0.662035], [4.384051, 8.800143, 1.840031], [2.936248, 6.588132, 3.173013], [2.918315, 9.234542, 4.296509], [1.469738, 7.872048, 14.534045], [2.933313, 5.68662, 13.162705], [2.930268, 8.330269, 12.031537], [1.476328, 6.154999, 10.684856], [4.386819, 8.778886, 9.5323], [2.929789, 6.596013, 8.16897], [2.932391, 9.244747, 7.068891], [4.386921, 7.106973, 5.660217], [4.378737, 0.809301, 15.900811], [4.378834, 3.428763, 17.061632], [2.922754, 1.23344, 18.380524], [2.922159, 3.857343, 19.582005], [5.837344, 1.348015, 0.662904], [5.825223, 3.969694, 1.886227], [4.383656, 1.788992, 3.178618], [4.38407, 4.403974, 4.499794], [2.92747, 3.040058, 14.536018], [4.390464, 0.857203, 13.15185], [4.389232, 3.490529, 12.01313], [2.937103, 1.321909, 10.667297], [5.852466, 3.950953, 9.516678], [4.387841, 1.855669, 8.126454], [4.394781, 4.511117, 7.105081], [5.87951, 2.138514, 5.66225], [5.836613, 5.640595, 15.911102], [5.837628, 8.265638, 17.052653], [4.379752, 6.06556, 18.380466], [4.379564, 8.688604, 19.562679], [7.293126, 6.170517, 0.660981], [7.299475, 8.795442, 1.833436], [5.8352, 6.587752, 3.175781], [5.855172, 9.235957, 4.296382], [4.38674, 7.872411, 14.536148], [5.851281, 5.685631, 13.163831], [5.84816, 8.330525, 12.030578], [4.388831, 6.156497, 10.699718], [7.302794, 8.779383, 9.536387], [5.846524, 6.600671, 8.171548], [5.836344, 9.245825, 7.069075], [7.3156, 7.041663, 5.672428], [7.292741, 0.80786, 15.904899], [7.296076, 3.427564, 17.057447], [5.836752, 1.229667, 18.380243], [5.83612, 3.853267, 19.573443], [0.008461, 1.341431, 0.651599], [0.009906, 3.971032, 1.842969], [7.305997, 1.776053, 3.151208], [7.302023, 4.402113, 4.323533], [5.839281, 3.038242, 14.537333], [7.307569, 0.853282, 13.15668], [7.300831, 3.488417, 12.032491], [5.837786, 1.319508, 10.668574], [0.013884, 3.944751, 9.54212], [7.306444, 1.757244, 8.193193], [7.291139, 4.38828, 7.06186], [0.011185, 2.192971, 5.680818], [0.00041, 5.643401, 15.904833], [0.006816, 8.266677, 17.046759], [7.297312, 6.06327, 18.382857], [7.298481, 8.683302, 19.560002], [1.47251, 6.171421, 0.659969], [1.468933, 8.796341, 1.83323], [0.010623, 6.609122, 3.160318], [0.012726, 9.247952, 4.303961], [7.300783, 7.871134, 14.536042], [0.018719, 5.683732, 13.155832], [0.014498, 8.324262, 12.028751], [7.302105, 6.153992, 10.68671], [1.47254, 8.780689, 9.53591], [0.013899, 6.604281, 8.19102], [0.00979, 9.227504, 7.05725], [1.459522, 7.04167, 5.670814]]}}, {"cell": "Σ11(113) tilt boundary with one Ge", "site": "in place of one Au, 0.2 Å from site 2, with like sites only 2.92 Å apart, 12 neighbours at 2.76–3.10 Å and the next at 4.06", "energy_from_the_grain_eV": -0.034, "k_mesh": [4, 4, 2], "energy_eV": -1254833.8598743246, "stress_GPa": [[1.4565, 0.0269, -0.009], [0.0269, 0.9887, -0.0442], [-0.009, -0.0442, 0.0732]], "total_site_moment_bohr_magnetons": 0.0, "start_made_by": "relaxation in the learned potential PET-OMat", "start_angstrom": {"symbols": ["Au", "Au", "Au", "Au", "Au", "Au", "Au", "Au", "Au", "Au", "Au", "Au", "Au", "Au", "Au", "Au", "Au", "Au", "Au", "Au", "Au", "Au", "Au", "Au", "Au", "Au", "Au", "Au", "Au", "Au", "Au", "Au", "Au", "Au", "Au", "Au", "Au", "Au", "Au", "Au", "Au", "Au", "Au", "Au", "Au", "Au", "Au", "Au", "Au", "Au", "Au", "Au", "Au", "Au", "Au", "Au", "Au", "Au", "Ge", "Au", "Au", "Au", "Au", "Au", "Au", "Au", "Au", "Au", "Au", "Au", "Au", "Au", "Au", "Au", "Au", "Au", "Au", "Au", "Au", "Au", "Au", "Au", "Au", "Au", "Au", "Au", "Au", "Au", "Au", "Au", "Au", "Au", "Au", "Au", "Au", "Au"], "cell": [[8.748961, 0.0, 0.0], [0.0, 9.672341, 0.0], [-1.45816, 0.322411, 20.203903]], "positions": [[1.461423, 0.815823, 15.903043], [1.463464, 3.440238, 17.057249], [0.006211, 1.251656, 18.377684], [0.007741, 3.873877, 19.560966], [2.924788, 1.366662, 0.656867], [2.928047, 3.987756, 1.840226], [1.470539, 1.789779, 3.166525], [1.474405, 4.413045, 4.313573], [0.011538, 3.03053, 14.542372], [1.472327, 0.824613, 13.155883], [1.475179, 3.456042, 12.031613], [0.014507, 1.289662, 10.679836], [2.925108, 3.90834, 9.530234], [1.469942, 1.744044, 8.180287], [1.464289, 4.388485, 7.058761], [2.927313, 2.196463, 5.676828], [2.910252, 5.650585, 15.909304], [2.91433, 8.2813, 17.07052], [1.46656, 6.083257, 18.386222], [1.468963, 8.713734, 19.574678], [4.385844, 6.200292, 0.660996], [4.387724, 8.825007, 1.845361], [2.929333, 6.624629, 3.16889], [2.928442, 9.250458, 4.311104], [1.465015, 7.864835, 14.541338], [2.93308, 5.664615, 13.15785], [2.938461, 8.291994, 12.027674], [1.472874, 6.123039, 10.681525], [4.39671, 8.76399, 9.54973], [2.924908, 6.591055, 8.187388], [2.923991, 9.22505, 7.056602], [4.383847, 7.035525, 5.680397], [4.377334, 0.811768, 15.904535], [4.380797, 3.444168, 17.044987], [2.926231, 1.252415, 18.377724], [2.929145, 3.874048, 19.5611], [5.842521, 1.367075, 0.657177], [5.845648, 3.988679, 1.840393], [4.38666, 1.790563, 3.165048], [4.390629, 4.415506, 4.31283], [2.924138, 3.032234, 14.541613], [4.388907, 0.821017, 13.152565], [4.394469, 3.470728, 12.039944], [2.930262, 1.289992, 10.680382], [5.845894, 3.942409, 9.525109], [4.385559, 1.759215, 8.180716], [4.379578, 4.397935, 7.058189], [5.842987, 2.203918, 5.675069], [5.832085, 5.65352, 15.89767], [5.838295, 8.28105, 17.069597], [4.383084, 6.084644, 18.375331], [4.384235, 8.71079, 19.566945], [7.301295, 6.200862, 0.657321], [7.3003, 8.824644, 1.843406], [5.846527, 6.626812, 3.167944], [5.844952, 9.252022, 4.317129], [4.366794, 7.860323, 14.568491], [5.853035, 5.707226, 13.144469], [5.842827, 8.313931, 12.128523], [4.380752, 6.119799, 10.671349], [7.291657, 8.763947, 9.548783], [5.842072, 6.606555, 8.185215], [5.84136, 9.238022, 7.061173], [7.300288, 7.036612, 5.680356], [7.294192, 0.811617, 15.903659], [7.294399, 3.443112, 17.045516], [5.840981, 1.252623, 18.376028], [5.84334, 3.875748, 19.557198], [0.007451, 1.366688, 0.65816], [0.01163, 3.988115, 1.840642], [7.302562, 1.791236, 3.166321], [7.306865, 4.41706, 4.313071], [5.84213, 3.027646, 14.538551], [7.304376, 0.818704, 13.150822], [7.305105, 3.471067, 12.040588], [5.846242, 1.326371, 10.67092], [0.017806, 3.908586, 9.530811], [7.303114, 1.759617, 8.180604], [7.297854, 4.398267, 7.058558], [0.010556, 2.197822, 5.677258], [0.004555, 5.64985, 15.910356], [0.013257, 8.281235, 17.070477], [7.298543, 6.084437, 18.375138], [7.301616, 8.711029, 19.567607], [1.46699, 6.200239, 0.660608], [1.467023, 8.824201, 1.84385], [0.013625, 6.625505, 3.169306], [0.01197, 9.251713, 4.312217], [7.312049, 7.858903, 14.569015], [0.025465, 5.663794, 13.158984], [0.003125, 8.290841, 12.027512], [7.31305, 6.120199, 10.671616], [1.470423, 8.753048, 9.532259], [0.010924, 6.591465, 8.187804], [0.010262, 9.225517, 7.057008], [1.467334, 7.030536, 5.680974]]}, "relaxed_by_dft_angstrom": {"symbols": ["Au", "Au", "Au", "Au", "Au", "Au", "Au", "Au", "Au", "Au", "Au", "Au", "Au", "Au", "Au", "Au", "Au", "Au", "Au", "Au", "Au", "Au", "Au", "Au", "Au", "Au", "Au", "Au", "Au", "Au", "Au", "Au", "Au", "Au", "Au", "Au", "Au", "Au", "Au", "Au", "Au", "Au", "Au", "Au", "Au", "Au", "Au", "Au", "Au", "Au", "Au", "Au", "Au", "Au", "Au", "Au", "Au", "Au", "Ge", "Au", "Au", "Au", "Au", "Au", "Au", "Au", "Au", "Au", "Au", "Au", "Au", "Au", "Au", "Au", "Au", "Au", "Au", "Au", "Au", "Au", "Au", "Au", "Au", "Au", "Au", "Au", "Au", "Au", "Au", "Au", "Au", "Au", "Au", "Au", "Au", "Au"], "cell": [[8.748961, 0.0, 0.0], [0.0, 9.672341, 0.0], [-1.45816, 0.322411, 20.203903]], "positions": [[1.465328, 0.815484, 15.901817], [1.464645, 3.439192, 17.053325], [0.005869, 1.250235, 18.373979], [0.006214, 3.872386, 19.562618], [2.924493, 1.363145, 0.657528], [2.925552, 3.98731, 1.841795], [1.469562, 1.791348, 3.169846], [1.471945, 4.419032, 4.315657], [0.01209, 3.028973, 14.53338], [1.473166, 0.830681, 13.153063], [1.471593, 3.460699, 12.025627], [0.011982, 1.294918, 10.680849], [2.925646, 3.917149, 9.531592], [1.469677, 1.742701, 8.183635], [1.469085, 4.3864, 7.062449], [2.928244, 2.191319, 5.678965], [2.916951, 5.646814, 15.909528], [2.916829, 8.280277, 17.068454], [1.463378, 6.081206, 18.383185], [1.467148, 8.713229, 19.570471], [4.383619, 6.200679, 0.656625], [4.38778, 8.82549, 1.846432], [2.926881, 6.630911, 3.165772], [2.933206, 9.253928, 4.314968], [1.466908, 7.871751, 14.538299], [2.925123, 5.663862, 13.158923], [2.939299, 8.296455, 12.021992], [1.471671, 6.125446, 10.68228], [4.399693, 8.762057, 9.557198], [2.930344, 6.589752, 8.190797], [2.923727, 9.218529, 7.06252], [4.387318, 7.032511, 5.678698], [4.380704, 0.816053, 15.896047], [4.382611, 3.440366, 17.04739], [2.926159, 1.251559, 18.375579], [2.924763, 3.872227, 19.563629], [5.843455, 1.363949, 0.654279], [5.844507, 3.988531, 1.839492], [4.388075, 1.793427, 3.164811], [4.387713, 4.419624, 4.311509], [2.925996, 3.027657, 14.533586], [4.396151, 0.814493, 13.13809], [4.391578, 3.477886, 12.034724], [2.929493, 1.294837, 10.680468], [5.843859, 3.950362, 9.522674], [4.383197, 1.753391, 8.184249], [4.381257, 4.3884, 7.057794], [5.844673, 2.199406, 5.67964], [5.836482, 5.645232, 15.897504], [5.839306, 8.280201, 17.061579], [4.382302, 6.081848, 18.374199], [4.382869, 8.708448, 19.565992], [7.300798, 6.198242, 0.65629], [7.301754, 8.824138, 1.843479], [5.844287, 6.630109, 3.165738], [5.848446, 9.255046, 4.322539], [4.361226, 7.861042, 14.568413], [5.849062, 5.719746, 13.141463], [5.8439, 8.314312, 12.194206], [4.384293, 6.136769, 10.679284], [7.287707, 8.762494, 9.562351], [5.843688, 6.596454, 8.184394], [5.841477, 9.227627, 7.071023], [7.302354, 7.031443, 5.681288], [7.298287, 0.815063, 15.89412], [7.297506, 3.440885, 17.044478], [5.841294, 1.24679, 18.37087], [5.841081, 3.871126, 19.558744], [0.009174, 1.363713, 0.654972], [0.010408, 3.986282, 1.842378], [7.302022, 1.791943, 3.165327], [7.303345, 4.418658, 4.313175], [5.843209, 3.030316, 14.528713], [7.29938, 0.816545, 13.136445], [7.299225, 3.477489, 12.034609], [5.843361, 1.334443, 10.661382], [0.013549, 3.915003, 9.531392], [7.303295, 1.751297, 8.184797], [7.304022, 4.388136, 7.058391], [0.012098, 2.1924, 5.680417], [0.008754, 5.648897, 15.907345], [0.012935, 8.281361, 17.066528], [7.296048, 6.08284, 18.372042], [7.298966, 8.708898, 19.564489], [1.464877, 6.200196, 0.656743], [1.467442, 8.824186, 1.844669], [0.01241, 6.628242, 3.167972], [0.012053, 9.252622, 4.31546], [7.317618, 7.863241, 14.566449], [0.020675, 5.663139, 13.157579], [0.005384, 8.295069, 12.026479], [7.308552, 6.135849, 10.677555], [1.468339, 8.754507, 9.535302], [0.009529, 6.588367, 8.191428], [0.011208, 9.218089, 7.063953], [1.471132, 7.030813, 5.685876]]}}, {"cell": "Σ11(113) tilt boundary with one Ge", "site": "in place of one Au, 0.2 Å from site 3, with like sites only 2.92 Å apart, 12 neighbours at 2.81–3.13 Å and the next at 4.04", "energy_from_the_grain_eV": -0.033, "k_mesh": [4, 4, 2], "energy_eV": -1254833.8576246738, "stress_GPa": [[1.4681, 0.0188, -0.0113], [0.0188, 0.9418, -0.0445], [-0.0113, -0.0445, -0.0111]], "total_site_moment_bohr_magnetons": 0.0, "start_made_by": "relaxation in the learned potential PET-OMat", "start_angstrom": {"symbols": ["Au", "Au", "Au", "Au", "Au", "Au", "Au", "Au", "Au", "Au", "Au", "Au", "Au", "Au", "Au", "Au", "Au", "Au", "Au", "Au", "Au", "Au", "Au", "Au", "Au", "Au", "Au", "Au", "Au", "Au", "Au", "Ge", "Au", "Au", "Au", "Au", "Au", "Au", "Au", "Au", "Au", "Au", "Au", "Au", "Au", "Au", "Au", "Au", "Au", "Au", "Au", "Au", "Au", "Au", "Au", "Au", "Au", "Au", "Au", "Au", "Au", "Au", "Au", "Au", "Au", "Au", "Au", "Au", "Au", "Au", "Au", "Au", "Au", "Au", "Au", "Au", "Au", "Au", "Au", "Au", "Au", "Au", "Au", "Au", "Au", "Au", "Au", "Au", "Au", "Au", "Au", "Au", "Au", "Au", "Au", "Au"], "cell": [[8.748961, 0.0, 0.0], [0.0, 9.672341, 0.0], [-1.45816, 0.322411, 20.203903]], "positions": [[1.457432, 0.805281, 15.90605], [1.46093, 3.429337, 17.052316], [0.003099, 1.237215, 18.379334], [0.005972, 3.861634, 19.558249], [2.916684, 1.348909, 0.659273], [2.921535, 3.97851, 1.834242], [1.456774, 1.815775, 3.163985], [1.472474, 4.443428, 4.315415], [0.008845, 3.024613, 14.542798], [1.478467, 0.833417, 13.160074], [1.478005, 3.470205, 12.037797], [0.023811, 1.30909, 10.68303], [2.929755, 3.924465, 9.545817], [1.478434, 1.78372, 8.190994], [1.467629, 4.42041, 7.060885], [2.925436, 2.199232, 5.680594], [2.913101, 5.642436, 15.906464], [2.91861, 8.267841, 17.054467], [1.464307, 6.072652, 18.378349], [1.464011, 8.697435, 19.565145], [4.380721, 6.179954, 0.649465], [4.377633, 8.807014, 1.846081], [2.923417, 6.633623, 3.150903], [2.911387, 9.268761, 4.310481], [1.466848, 7.863849, 14.541571], [2.939625, 5.669204, 13.162783], [2.93446, 8.303475, 12.030809], [1.472362, 6.141935, 10.696866], [4.393905, 8.749832, 9.53435], [2.928894, 6.600019, 8.199418], [2.948186, 9.238367, 7.056657], [4.383352, 6.865132, 5.684862], [4.373365, 0.805327, 15.906722], [4.376391, 3.431751, 17.051515], [2.919977, 1.232908, 18.379242], [2.923012, 3.853228, 19.557191], [5.835272, 1.34997, 0.659195], [5.843788, 3.978157, 1.835467], [4.379902, 1.779078, 3.1587], [4.387026, 4.396688, 4.305537], [2.926003, 3.023859, 14.542491], [4.395108, 0.828612, 13.161575], [4.394615, 3.461306, 12.039156], [2.937239, 1.291434, 10.686681], [5.854221, 3.92563, 9.545826], [4.396105, 1.745342, 8.204542], [4.384452, 4.365531, 7.075193], [5.850287, 2.202143, 5.681761], [5.828382, 5.643649, 15.903682], [5.834189, 8.270647, 17.052979], [4.3799, 6.072615, 18.37593], [4.378865, 8.697447, 19.564847], [7.301817, 6.197243, 0.644968], [7.295936, 8.825997, 1.844775], [5.844601, 6.632135, 3.148872], [5.822464, 9.259251, 4.321954], [4.381959, 7.861641, 14.540539], [5.854382, 5.668095, 13.161281], [5.849574, 8.303374, 12.030658], [4.39252, 6.12233, 10.691705], [7.31736, 8.771806, 9.538682], [5.848244, 6.602942, 8.201673], [5.862817, 9.249761, 7.068197], [7.26963, 7.076841, 5.678214], [7.290217, 0.806393, 15.905896], [7.292667, 3.431729, 17.05271], [5.835608, 1.238089, 18.378427], [5.839136, 3.862107, 19.558468], [0.000364, 1.363839, 0.660806], [0.008328, 4.002143, 1.836716], [7.2974, 1.811466, 3.166767], [7.304357, 4.44251, 4.314098], [5.842622, 3.023672, 14.542883], [7.311377, 0.832737, 13.159555], [7.312, 3.469548, 12.037104], [5.856587, 1.292259, 10.686255], [0.018309, 3.951047, 9.542099], [7.319408, 1.789631, 8.193134], [7.301014, 4.424228, 7.059849], [0.013421, 2.228681, 5.679988], [0.00024, 5.643124, 15.913149], [0.003016, 8.27105, 17.053406], [7.29436, 6.07566, 18.36896], [7.295799, 8.704498, 19.559574], [1.459475, 6.196543, 0.645667], [1.454365, 8.825322, 1.841405], [0.009542, 6.643635, 3.173233], [-0.003075, 9.278271, 4.314382], [7.298264, 7.862621, 14.541589], [0.022425, 5.669238, 13.172173], [0.017943, 8.308705, 12.036615], [7.314236, 6.141146, 10.697183], [1.47514, 8.771181, 9.53396], [0.013807, 6.616117, 8.180488], [0.027043, 9.259459, 7.062948], [1.495388, 7.07545, 5.677285]]}, "relaxed_by_dft_angstrom": {"symbols": ["Au", "Au", "Au", "Au", "Au", "Au", "Au", "Au", "Au", "Au", "Au", "Au", "Au", "Au", "Au", "Au", "Au", "Au", "Au", "Au", "Au", "Au", "Au", "Au", "Au", "Au", "Au", "Au", "Au", "Au", "Au", "Ge", "Au", "Au", "Au", "Au", "Au", "Au", "Au", "Au", "Au", "Au", "Au", "Au", "Au", "Au", "Au", "Au", "Au", "Au", "Au", "Au", "Au", "Au", "Au", "Au", "Au", "Au", "Au", "Au", "Au", "Au", "Au", "Au", "Au", "Au", "Au", "Au", "Au", "Au", "Au", "Au", "Au", "Au", "Au", "Au", "Au", "Au", "Au", "Au", "Au", "Au", "Au", "Au", "Au", "Au", "Au", "Au", "Au", "Au", "Au", "Au", "Au", "Au", "Au", "Au"], "cell": [[8.748961, 0.0, 0.0], [0.0, 9.672341, 0.0], [-1.45816, 0.322411, 20.203903]], "positions": [[1.46285, 0.805334, 15.906956], [1.461606, 3.431352, 17.05666], [0.001725, 1.238834, 18.381008], [0.001926, 3.868386, 19.561659], [2.919134, 1.358405, 0.657636], [2.922653, 3.985079, 1.839485], [1.45966, 1.806757, 3.159643], [1.465775, 4.428777, 4.314492], [0.0108, 3.024783, 14.542413], [1.47645, 0.835116, 13.159045], [1.476263, 3.473401, 12.036127], [0.020302, 1.302497, 10.687299], [2.933281, 3.9299, 9.542988], [1.477876, 1.769781, 8.196841], [1.468222, 4.399653, 7.063957], [2.920859, 2.200294, 5.681224], [2.917205, 5.641332, 15.908772], [2.921499, 8.268311, 17.055565], [1.461619, 6.078377, 18.379563], [1.463089, 8.70405, 19.566874], [4.381056, 6.190694, 0.65307], [4.378632, 8.818239, 1.849507], [2.923471, 6.638237, 3.158166], [2.918922, 9.266477, 4.315248], [1.470958, 7.864492, 14.540854], [2.935684, 5.675852, 13.161434], [2.934904, 8.311754, 12.027414], [1.47171, 6.1415, 10.692082], [4.393579, 8.764507, 9.527194], [2.926864, 6.600371, 8.196509], [2.942633, 9.231561, 7.055259], [4.385678, 6.861127, 5.689023], [4.377366, 0.804907, 15.90763], [4.377208, 3.430639, 17.056263], [2.918184, 1.23775, 18.378419], [2.919051, 3.864738, 19.560143], [5.834101, 1.358122, 0.65563], [5.838407, 3.98424, 1.838611], [4.378873, 1.790195, 3.165756], [4.38406, 4.417827, 4.310984], [2.928665, 3.027097, 14.540637], [4.394039, 0.834146, 13.160315], [4.393051, 3.472824, 12.037297], [2.937297, 1.301254, 10.688747], [5.849767, 3.929048, 9.542053], [4.39395, 1.751604, 8.19186], [4.389364, 4.382524, 7.073599], [5.851665, 2.199037, 5.680625], [5.830914, 5.638208, 15.9037], [5.836166, 8.267925, 17.05354], [4.379557, 6.077724, 18.377184], [4.377076, 8.705441, 19.567103], [7.299158, 6.198267, 0.650679], [7.297356, 8.826053, 1.843606], [5.845776, 6.636439, 3.158316], [5.829671, 9.259289, 4.31656], [4.386722, 7.86383, 14.539404], [5.8553, 5.675433, 13.157734], [5.849551, 8.311471, 12.027996], [4.390803, 6.136065, 10.69015], [7.312331, 8.770848, 9.533609], [5.849408, 6.603115, 8.196329], [5.854844, 9.23853, 7.056727], [7.277621, 7.058218, 5.681935], [7.294029, 0.802893, 15.90722], [7.294204, 3.43039, 17.053466], [5.837233, 1.238431, 18.379832], [5.836123, 3.86636, 19.561178], [0.002489, 1.361182, 0.657346], [0.006138, 3.99705, 1.837548], [7.295574, 1.804817, 3.160638], [7.303807, 4.427025, 4.314016], [5.843738, 3.025512, 14.538572], [7.311479, 0.835093, 13.159594], [7.310893, 3.473031, 12.034386], [5.851924, 1.300686, 10.687236], [0.017042, 3.940478, 9.541763], [7.313317, 1.772269, 8.197037], [7.306988, 4.401305, 7.063231], [0.012155, 2.204108, 5.680615], [0.002632, 5.639838, 15.910187], [0.007192, 8.268486, 17.0529], [7.292485, 6.076122, 18.37036], [7.295258, 8.700468, 19.561587], [1.461078, 6.197877, 0.650957], [1.459955, 8.823857, 1.843783], [0.008297, 6.636973, 3.174964], [0.00081, 9.271824, 4.312494], [7.301112, 7.86193, 14.541134], [0.020958, 5.670924, 13.166085], [0.016462, 8.306731, 12.033708], [7.309682, 6.141417, 10.690667], [1.47506, 8.771081, 9.534104], [0.015128, 6.604275, 8.181934], [0.02328, 9.246179, 7.062842], [1.495579, 7.058956, 5.677552]]}}, {"cell": "clean Σ5(100) twist boundary", "k_mesh": [4, 4, 2], "energy_eV": -1316346.947718376, "stress_GPa": [[1.8846, -0.038, -0.0541], [-0.038, 1.7833, 0.018], [-0.0541, 0.018, 0.1908]], "total_site_moment_bohr_magnetons": 0.0, "start_made_by": "relaxation in the learned potential PET-OMat", "start_angstrom": {"symbols": ["Au", "Au", "Au", "Au", "Au", "Au", "Au", "Au", "Au", "Au", "Au", "Au", "Au", "Au", "Au", "Au", "Au", "Au", "Au", "Au", "Au", "Au", "Au", "Au", "Au", "Au", "Au", "Au", "Au", "Au", "Au", "Au", "Au", "Au", "Au", "Au", "Au", "Au", "Au", "Au", "Au", "Au", "Au", "Au", "Au", "Au", "Au", "Au", "Au", "Au", "Au", "Au", "Au", "Au", "Au", "Au", "Au", "Au", "Au", "Au", "Au", "Au", "Au", "Au", "Au", "Au", "Au", "Au", "Au", "Au", "Au", "Au", "Au", "Au", "Au", "Au", "Au", "Au", "Au", "Au", "Au", "Au", "Au", "Au", "Au", "Au", "Au", "Au", "Au", "Au", "Au", "Au", "Au", "Au", "Au", "Au", "Au", "Au", "Au", "Au"], "cell": [[8.748961, -2.91632, 0.0], [2.91632, 8.748961, 0.0], [1.749792, -0.583264, 21.268301]], "positions": [[10.52832, 2.248546, 17.20622], [4.685574, 2.324675, 16.860195], [4.673985, 5.31329, 17.206249], [7.675675, 2.337467, 17.205697], [10.43812, -0.601266, 17.205359], [11.928068, 3.802462, 19.191777], [6.127068, 3.735578, 19.197805], [9.05504, 0.870618, 19.289798], [3.24663, 0.924336, 19.188972], [3.276237, 3.7679, 19.193999], [0.018773, 0.001207, 0.010574], [10.527249, -0.582976, 21.277035], [10.520151, 2.338549, 21.267928], [2.93247, 2.913242, 0.02152], [2.925372, 5.834768, 0.012413], [1.524553, 1.449329, 2.097671], [10.176384, 1.483891, 2.09545], [10.205991, 4.327455, 2.100476], [4.397581, 4.381173, 1.99965], [7.325553, 1.516214, 2.091643], [2.9243, 3.003246, 4.083229], [3.014501, 5.853057, 4.08409], [5.776946, 2.914324, 4.083752], [8.778636, -0.061499, 4.0832], [8.767047, 2.927117, 4.429254], [2.695462, 1.97962, 14.71824], [10.855504, 3.252784, 14.71735], [4.333188, 4.31359, 14.71738], [6.668658, 2.67314, 14.717902], [9.053063, 0.868845, 15.063404], [4.685056, 2.32728, 12.633801], [4.145741, 6.396571, 12.731822], [9.364015, -1.114792, 12.734627], [8.74641, 2.862464, 12.725794], [11.046468, 1.177823, 12.729601], [9.642631, -3.206745, 10.644724], [9.058894, 0.871101, 10.633778], [2.635133, 2.047729, 10.646564], [10.817488, 3.204062, 10.642885], [4.393726, 4.380691, 10.655671], [8.767564, 2.924512, 8.655648], [2.406153, 4.073968, 8.559848], [4.706211, 2.389328, 8.563655], [4.088606, 6.366584, 8.554822], [9.30688, -1.14478, 8.557627], [10.757159, 3.272172, 6.571209], [4.399557, 4.382946, 6.226045], [6.783963, 2.578652, 6.571547], [9.119432, 0.938202, 6.572069], [2.597117, 1.999008, 6.572098], [4.695679, -0.667775, 17.20622], [10.518215, 5.240995, 16.860195], [7.590305, -0.519351, 17.206249], [1.843034, -0.578853, 17.205697], [7.521799, 5.231375, 17.205359], [6.095427, 0.886142, 19.191777], [9.043388, -2.097063, 19.197805], [6.138719, 6.703259, 19.289798], [9.079271, 3.840657, 19.188972], [9.108878, 6.684221, 19.193999], [5.851414, 2.917528, 0.010574], [7.610928, 5.249665, 21.277035], [4.68751, -0.577771, 21.267928], [8.765111, 5.829563, 0.02152], [5.841692, 0.002127, 0.012413], [7.357194, 4.36565, 2.097671], [4.343743, -1.432429, 2.09545], [4.37335, 1.411135, 2.100476], [7.313901, -1.451468, 1.99965], [4.409232, 7.348855, 2.091643], [8.756941, 5.919566, 4.083229], [5.930821, 0.020416, 4.08409], [11.609587, 5.830644, 4.083752], [5.862316, 5.771142, 4.0832], [2.934406, 0.010796, 4.429254], [8.528103, 4.89594, 14.71824], [5.022863, 0.336463, 14.71735], [7.249509, -1.519051, 14.71738], [9.584978, -3.159501, 14.717902], [6.136743, 6.701486, 15.063404], [10.517697, 5.2436, 12.633801], [7.062061, 0.56393, 12.731822], [6.447695, 4.717849, 12.734627], [2.913769, -0.053857, 12.725794], [5.213827, -1.738497, 12.729601], [6.72631, 2.625896, 10.644724], [6.142574, 6.703742, 10.633778], [8.467774, 4.96405, 10.646564], [4.984847, 0.287742, 10.642885], [7.310047, -1.45195, 10.655671], [2.934923, 0.008191, 8.655648], [5.322473, -1.758673, 8.559848], [10.538852, 5.305648, 8.563655], [7.004926, 0.533943, 8.554822], [6.39056, 4.687861, 8.557627], [4.924518, 0.355851, 6.571209], [7.315878, -1.449695, 6.226045], [3.867642, 8.411293, 6.571547], [6.203112, 6.770843, 6.572069], [8.429758, 4.915328, 6.572098]]}, "relaxed_by_dft_angstrom": {"symbols": ["Au", "Au", "Au", "Au", "Au", "Au", "Au", "Au", "Au", "Au", "Au", "Au", "Au", "Au", "Au", "Au", "Au", "Au", "Au", "Au", "Au", "Au", "Au", "Au", "Au", "Au", "Au", "Au", "Au", "Au", "Au", "Au", "Au", "Au", "Au", "Au", "Au", "Au", "Au", "Au", "Au", "Au", "Au", "Au", "Au", "Au", "Au", "Au", "Au", "Au", "Au", "Au", "Au", "Au", "Au", "Au", "Au", "Au", "Au", "Au", "Au", "Au", "Au", "Au", "Au", "Au", "Au", "Au", "Au", "Au", "Au", "Au", "Au", "Au", "Au", "Au", "Au", "Au", "Au", "Au", "Au", "Au", "Au", "Au", "Au", "Au", "Au", "Au", "Au", "Au", "Au", "Au", "Au", "Au", "Au", "Au", "Au", "Au", "Au", "Au"], "cell": [[8.748961, -2.91632, 0.0], [2.91632, 8.748961, 0.0], [1.749792, -0.583264, 21.268301]], "positions": [[10.526207, 2.264002, 17.208182], [4.684093, 2.327112, 16.847706], [4.674184, 5.304876, 17.207951], [7.659124, 2.337966, 17.210229], [10.451172, -0.59909, 17.207412], [11.932421, 3.810074, 19.191038], [6.125629, 3.748337, 19.205041], [9.05925, 0.8701, 19.289341], [3.245659, 0.915497, 19.188831], [3.271506, 3.769402, 19.191925], [0.018774, 0.001207, 0.010574], [10.532606, -0.584734, 21.27878], [10.524332, 2.340078, 21.271041], [2.928289, 2.911713, 0.018408], [2.920015, 5.836526, 0.010669], [1.5202, 1.441717, 2.098411], [10.181115, 1.48239, 2.097524], [10.206961, 4.336295, 2.100617], [4.393371, 4.381691, 2.000107], [7.326992, 1.503454, 2.084407], [2.926414, 2.98779, 4.081267], [3.001449, 5.850881, 4.082037], [5.793497, 2.913825, 4.07922], [8.778437, -0.053084, 4.081498], [8.768527, 2.92468, 4.441743], [2.686326, 1.989192, 14.716188], [10.850295, 3.246172, 14.715649], [4.344153, 4.324686, 14.715418], [6.682198, 2.663608, 14.71337], [9.05571, 0.869907, 15.075893], [4.681378, 2.329391, 12.634258], [4.146825, 6.405272, 12.732562], [9.359488, -1.122446, 12.734768], [8.755216, 2.871808, 12.718558], [11.051153, 1.176186, 12.731675], [9.642631, -3.206745, 10.644724], [9.061322, 0.867369, 10.63689], [2.629792, 2.049537, 10.64482], [10.822828, 3.202255, 10.644629], [4.391299, 4.384423, 10.652558], [8.771243, 2.922401, 8.655191], [2.401467, 4.075605, 8.557774], [4.697404, 2.379983, 8.570891], [4.093133, 6.374237, 8.554681], [9.305796, -1.153481, 8.556887], [10.766295, 3.262599, 6.573261], [4.396911, 4.381885, 6.213555], [6.770423, 2.588183, 6.576078], [9.108468, 0.927105, 6.574031], [2.602325, 2.005619, 6.5738], [4.693566, -0.652319, 17.208182], [10.516734, 5.243432, 16.847706], [7.590505, -0.527765, 17.207951], [1.826484, -0.578354, 17.210229], [7.534852, 5.233551, 17.207412], [6.09978, 0.893754, 19.191038], [9.041949, -2.084303, 19.205041], [6.142929, 6.702741, 19.289341], [9.0783, 3.831817, 19.188831], [9.104147, 6.685722, 19.191925], [5.851414, 2.917528, 0.010574], [7.616285, 5.247906, 21.27878], [4.691691, -0.576242, 21.271041], [8.760929, 5.828033, 0.018408], [5.836336, 0.003885, 0.010669], [7.352841, 4.358038, 2.098411], [4.348474, -1.433931, 2.097524], [4.374321, 1.419974, 2.100617], [7.309692, -1.450949, 2.000107], [4.410671, 7.336095, 2.084407], [8.759055, 5.90411, 4.081267], [5.917769, 0.018241, 4.082037], [11.626137, 5.830146, 4.07922], [5.862116, 5.779556, 4.081498], [2.935887, 0.008359, 4.441743], [8.518966, 4.905513, 14.716188], [5.017655, 0.329852, 14.715649], [7.260473, -1.507954, 14.715418], [9.598518, -3.169032, 14.71337], [6.139389, 6.702547, 15.075893], [10.514018, 5.245711, 12.634258], [7.063145, 0.572632, 12.732562], [6.443167, 4.710195, 12.734768], [2.922576, -0.044512, 12.718558], [5.218513, -1.740134, 12.731675], [6.72631, 2.625896, 10.644724], [6.145001, 6.700009, 10.63689], [8.462433, 4.965857, 10.64482], [4.990188, 0.285934, 10.644629], [7.307619, -1.448218, 10.652558], [2.938603, 0.00608, 8.655191], [5.317788, -1.757035, 8.557774], [10.530045, 5.296304, 8.570891], [7.009453, 0.541597, 8.554681], [6.389475, 4.67916, 8.556887], [4.933654, 0.346279, 6.573261], [7.313232, -1.450756, 6.213555], [3.854103, 8.420824, 6.576078], [6.192147, 6.759746, 6.574031], [8.434966, 4.92194, 6.5738]]}}, {"cell": "Σ5(100) twist boundary with one Ge", "site": "in place of one Au, 0.2 Å from site 1, with like sites only 2.70 Å apart, 10 neighbours at 2.53–3.31 Å and the next at 3.79", "energy_from_the_grain_eV": -0.466, "k_mesh": [4, 4, 2], "energy_eV": -1307486.1314040981, "stress_GPa": [[1.8421, -0.0388, -0.2449], [-0.0388, 1.8062, 0.0878], [-0.2449, 0.0878, 0.4696]], "total_site_moment_bohr_magnetons": 0.0, "start_made_by": "relaxation in the learned potential PET-OMat", "start_angstrom": {"symbols": ["Au", "Au", "Au", "Au", "Au", "Au", "Au", "Au", "Au", "Au", "Au", "Au", "Au", "Au", "Au", "Au", "Au", "Au", "Au", "Au", "Au", "Au", "Au", "Au", "Au", "Au", "Au", "Au", "Au", "Au", "Au", "Au", "Au", "Au", "Au", "Au", "Au", "Au", "Au", "Au", "Au", "Au", "Au", "Au", "Au", "Au", "Au", "Au", "Au", "Au", "Au", "Au", "Au", "Au", "Au", "Au", "Au", "Au", "Au", "Au", "Au", "Au", "Au", "Au", "Au", "Au", "Au", "Au", "Au", "Au", "Au", "Au", "Au", "Au", "Au", "Ge", "Au", "Au", "Au", "Au", "Au", "Au", "Au", "Au", "Au", "Au", "Au", "Au", "Au", "Au", "Au", "Au", "Au", "Au", "Au", "Au", "Au", "Au", "Au", "Au"], "cell": [[8.748961, -2.91632, 0.0], [2.91632, 8.748961, 0.0], [1.749792, -0.583264, 21.268301]], "positions": [[10.711735, 2.192521, 17.158738], [4.697999, 2.27787, 16.887552], [4.867856, 5.244628, 17.227047], [7.764218, 2.272984, 17.186613], [10.55552, -0.646776, 17.257911], [12.069988, 3.74799, 19.202067], [6.289007, 3.716596, 19.181781], [9.173912, 0.85153, 19.289499], [3.377296, 0.842386, 19.190002], [3.401324, 3.725401, 19.200893], [0.135733, -0.042632, 0.022518], [10.640865, -0.621168, 21.284332], [10.629004, 2.298673, 21.273814], [3.040477, 2.875702, 0.007205], [3.040014, 5.802231, -0.001729], [1.603905, 1.41387, 2.096938], [10.267828, 1.452438, 2.098069], [10.297539, 4.30231, 2.089363], [4.470023, 4.364598, 2.002633], [7.413674, 1.46798, 2.094207], [3.007945, 2.955741, 4.073232], [3.051405, 5.832107, 4.104143], [5.854135, 2.89303, 4.064599], [8.859016, -0.081527, 4.097668], [8.785447, 2.915354, 4.443773], [2.578049, 2.056461, 14.6869], [10.642552, 3.376972, 14.740636], [4.154005, 4.397176, 14.773711], [6.553621, 2.692552, 14.78608], [9.016487, 0.868589, 15.064567], [4.582366, 2.393771, 12.650074], [4.012538, 6.465249, 12.75928], [9.225711, -1.061028, 12.752616], [8.605384, 2.924248, 12.76709], [10.937074, 1.251175, 12.732381], [9.548803, -3.150987, 10.630553], [8.958309, 0.921235, 10.659061], [2.533102, 2.101849, 10.646184], [10.720572, 3.264685, 10.668448], [4.284299, 4.430651, 10.658901], [8.707644, 2.965532, 8.669196], [2.31651, 4.117559, 8.560737], [4.614146, 2.418568, 8.568921], [4.008875, 6.409126, 8.572649], [9.229998, -1.10716, 8.565295], [10.715042, 3.292518, 6.561821], [4.373029, 4.386801, 6.223437], [6.71383, 2.625505, 6.605939], [9.02217, 0.96115, 6.58493], [2.524322, 2.040785, 6.56711], [4.833845, -0.75686, 17.157932], [10.646174, 5.21261, 16.973618], [7.734569, -0.587094, 17.238586], [1.927417, -0.609578, 17.208291], [7.708964, 5.131816, 17.012386], [6.20954, 0.850335, 19.178934], [9.168256, -2.129939, 19.258677], [6.290705, 6.64665, 19.25316], [9.205692, 3.770095, 19.154505], [9.197998, 6.625616, 19.184356], [5.956142, 2.887397, 0.008348], [7.728064, 5.202964, 21.276915], [4.794751, -0.624698, 21.266952], [8.860666, 5.781518, 0.015739], [5.933468, -0.029572, 0.004247], [7.436752, 4.329712, 2.100895], [4.430165, -1.463843, 2.102451], [4.461999, 1.38768, 2.084847], [7.381373, -1.468279, 2.002731], [4.500661, 7.298282, 2.101658], [8.83851, 5.875146, 4.077262], [5.971107, 0.001879, 4.102686], [11.683592, 5.812175, 4.065833], [5.940689, 5.748331, 4.104642], [2.953066, -0.00374, 4.441193], [8.396773, 4.976952, 14.574249], [4.840276, 0.374368, 14.710124], [7.066342, -1.48707, 14.792846], [9.498434, -3.069977, 14.780415], [5.981995, 6.75921, 15.014175], [10.439692, 5.326563, 12.656875], [6.936697, 0.617489, 12.766219], [6.293843, 4.748911, 12.786228], [2.783836, 0.015889, 12.696405], [5.10224, -1.697084, 12.743573], [6.630525, 2.681495, 10.658242], [6.044484, 6.739315, 10.653706], [8.363529, 5.010409, 10.668584], [4.895185, 0.338233, 10.659961], [7.209671, -1.399698, 10.660438], [2.881438, 0.046741, 8.657858], [5.242463, -1.718078, 8.566921], [10.445232, 5.333304, 8.567916], [6.924525, 0.582417, 8.576502], [6.315361, 4.722038, 8.575066], [4.885076, 0.37864, 6.558419], [7.291483, -1.445642, 6.224144], [3.800853, 8.452236, 6.601755], [6.115173, 6.792766, 6.589856], [8.356742, 4.956941, 6.571664]]}, "relaxed_by_dft_angstrom": {"symbols": ["Au", "Au", "Au", "Au", "Au", "Au", "Au", "Au", "Au", "Au", "Au", "Au", "Au", "Au", "Au", "Au", "Au", "Au", "Au", "Au", "Au", "Au", "Au", "Au", "Au", "Au", "Au", "Au", "Au", "Au", "Au", "Au", "Au", "Au", "Au", "Au", "Au", "Au", "Au", "Au", "Au", "Au", "Au", "Au", "Au", "Au", "Au", "Au", "Au", "Au", "Au", "Au", "Au", "Au", "Au", "Au", "Au", "Au", "Au", "Au", "Au", "Au", "Au", "Au", "Au", "Au", "Au", "Au", "Au", "Au", "Au", "Au", "Au", "Au", "Au", "Ge", "Au", "Au", "Au", "Au", "Au", "Au", "Au", "Au", "Au", "Au", "Au", "Au", "Au", "Au", "Au", "Au", "Au", "Au", "Au", "Au", "Au", "Au", "Au", "Au"], "cell": [[8.748961, -2.91632, 0.0], [2.91632, 8.748961, 0.0], [1.749792, -0.583264, 21.268301]], "positions": [[10.685852, 2.193556, 17.152863], [4.713803, 2.293739, 16.882766], [4.852841, 5.255649, 17.229958], [7.754118, 2.275004, 17.185647], [10.550531, -0.642967, 17.2528], [12.053663, 3.747087, 19.196662], [6.281869, 3.716823, 19.180948], [9.170009, 0.852024, 19.288878], [3.367913, 0.85344, 19.195961], [3.398617, 3.728533, 19.200414], [0.131991, -0.049088, 0.014811], [10.640591, -0.620672, 21.280831], [10.622991, 2.300796, 21.273282], [3.04135, 2.8763, 0.013958], [3.036211, 5.800974, 0.000116], [1.605859, 1.410459, 2.096999], [10.274549, 1.450734, 2.094705], [10.296968, 4.300928, 2.087346], [4.47769, 4.361038, 2.004107], [7.417893, 1.468231, 2.097154], [3.007218, 2.958197, 4.076527], [3.053894, 5.832244, 4.101872], [5.849497, 2.886769, 4.069568], [8.859332, -0.078284, 4.094481], [8.78949, 2.914667, 4.442452], [2.595716, 2.042859, 14.69358], [10.644447, 3.394447, 14.732283], [4.147659, 4.398187, 14.776019], [6.563206, 2.692759, 14.768248], [9.015714, 0.856317, 15.066661], [4.58469, 2.39436, 12.648246], [4.019292, 6.460601, 12.766604], [9.237671, -1.064254, 12.756161], [8.608888, 2.92173, 12.7619], [10.932095, 1.250954, 12.739629], [9.545217, -3.152789, 10.644163], [8.957024, 0.922064, 10.658805], [2.532147, 2.103788, 10.651384], [10.719793, 3.26654, 10.668877], [4.285895, 4.430242, 10.664819], [8.703914, 2.964233, 8.663562], [2.315932, 4.120919, 8.566471], [4.612052, 2.417196, 8.569838], [4.007709, 6.411809, 8.575113], [9.228315, -1.105683, 8.567371], [10.716354, 3.291482, 6.562424], [4.373239, 4.391586, 6.226454], [6.717248, 2.620781, 6.602543], [9.027252, 0.959456, 6.585494], [2.527394, 2.0407, 6.572189], [4.823082, -0.733759, 17.174538], [10.653806, 5.220618, 16.970241], [7.723476, -0.577951, 17.231368], [1.929699, -0.60424, 17.210812], [7.703116, 5.148635, 17.004305], [6.205233, 0.849884, 19.190023], [9.158849, -2.126743, 19.251349], [6.286374, 6.646299, 19.2551], [9.193418, 3.781926, 19.144236], [9.197683, 6.629539, 19.182919], [5.957037, 2.885825, 0.010235], [7.724564, 5.203351, 21.275888], [4.791566, -0.624941, 21.269901], [8.85741, 5.781353, 0.014481], [5.936361, -0.028143, 0.010173], [7.436942, 4.327181, 2.103107], [4.435594, -1.466494, 2.099833], [4.460805, 1.3843, 2.089108], [7.392593, -1.475618, 1.996136], [4.503399, 7.296825, 2.102357], [8.842595, 5.874873, 4.073831], [5.973231, -0.002054, 4.099045], [11.686623, 5.810531, 4.066886], [5.944463, 5.747674, 4.104108], [2.957491, -0.002859, 4.445604], [8.38203, 4.94897, 14.576206], [4.869542, 0.377642, 14.712744], [7.075768, -1.513636, 14.786563], [9.512712, -3.077046, 14.771115], [5.996571, 6.761437, 15.032183], [10.430376, 5.326508, 12.652893], [6.945888, 0.60387, 12.765177], [6.301594, 4.755453, 12.79284], [2.798663, 0.008189, 12.701662], [5.102766, -1.70883, 12.753485], [6.629673, 2.680631, 10.657723], [6.046179, 6.736106, 10.653316], [8.363685, 5.010311, 10.647613], [4.892503, 0.337716, 10.665511], [7.207475, -1.401301, 10.658019], [2.869244, 0.047893, 8.665618], [5.23561, -1.711334, 8.561772], [10.444299, 5.338881, 8.561129], [6.923196, 0.581731, 8.575989], [6.307893, 4.718661, 8.568825], [4.887438, 0.379288, 6.559144], [7.293028, -1.444197, 6.220744], [3.801996, 8.450649, 6.600326], [6.117171, 6.794527, 6.590385], [8.356023, 4.957194, 6.56786]]}}, {"cell": "Σ5(100) twist boundary with one Ge", "site": "interstitial, 7 neighbours at 2.52–2.85 Å and the next at 3.26", "energy_from_the_grain_eV": -0.255, "k_mesh": [4, 4, 2], "energy_eV": -1320649.3585121955, "stress_GPa": [[0.0014, 0.0747, -0.0705], [0.0747, 0.175, -0.0602], [-0.0705, -0.0602, -1.1269]], "total_site_moment_bohr_magnetons": 0.0, "start_made_by": "relaxation in the learned potential PET-OMat", "start_angstrom": {"symbols": ["Au", "Au", "Au", "Au", "Au", "Au", "Au", "Au", "Au", "Au", "Au", "Au", "Au", "Au", "Au", "Au", "Au", "Au", "Au", "Au", "Au", "Au", "Au", "Au", "Au", "Au", "Au", "Au", "Au", "Au", "Au", "Au", "Au", "Au", "Au", "Au", "Au", "Au", "Au", "Au", "Au", "Au", "Au", "Au", "Au", "Au", "Au", "Au", "Au", "Au", "Au", "Au", "Au", "Au", "Au", "Au", "Au", "Au", "Au", "Au", "Au", "Au", "Au", "Au", "Au", "Au", "Au", "Au", "Au", "Au", "Au", "Au", "Au", "Au", "Au", "Au", "Au", "Au", "Au", "Au", "Au", "Au", "Au", "Au", "Au", "Au", "Au", "Au", "Au", "Au", "Au", "Au", "Au", "Au", "Au", "Au", "Au", "Au", "Au", "Au", "Ge"], "cell": [[8.748961, -2.91632, 0.0], [2.91632, 8.748961, 0.0], [1.749792, -0.583264, 21.268301]], "positions": [[10.629518, 2.315579, 17.210323], [4.61598, 2.334611, 17.119721], [4.774031, 5.309453, 17.232815], [7.764004, 2.414975, 17.32069], [10.463795, -0.556083, 17.358366], [12.012679, 3.854163, 19.185044], [6.192299, 3.827454, 19.279667], [9.088142, 0.920101, 19.331198], [3.230333, 0.930098, 19.293786], [3.301286, 3.850231, 19.284686], [0.02771, 0.040706, 0.041609], [10.534896, -0.536805, 21.319427], [10.565317, 2.389941, 21.299941], [2.949418, 2.959158, 0.055685], [2.95885, 5.894119, 0.054112], [1.534014, 1.485455, 2.106905], [10.202513, 1.528051, 2.121972], [10.230756, 4.374998, 2.124616], [4.409341, 4.413567, 2.017277], [7.340502, 1.536908, 2.093068], [2.9319, 3.023299, 4.093127], [3.036814, 5.894539, 4.093084], [5.805158, 2.953835, 4.069607], [8.786543, -0.030262, 4.069151], [8.779001, 2.922884, 4.426942], [2.805872, 1.47217, 15.002714], [10.566297, 3.328131, 14.678245], [3.661819, 4.181196, 14.966361], [6.330669, 3.655231, 15.281858], [9.562938, 0.621055, 14.983239], [4.63279, 2.343057, 12.877562], [4.104841, 6.266535, 12.739068], [9.440515, -1.201219, 12.671787], [8.620994, 2.857554, 12.731299], [10.998086, 1.181205, 12.585135], [9.646426, -3.262463, 10.602237], [9.037687, 0.838085, 10.584857], [2.645626, 1.996935, 10.643157], [10.816442, 3.186846, 10.568737], [4.364084, 4.302802, 10.653501], [8.738393, 2.863842, 8.60957], [2.377658, 4.016687, 8.554882], [4.671968, 2.338329, 8.548425], [4.077253, 6.304244, 8.500571], [9.304056, -1.199714, 8.500331], [10.746376, 3.209644, 6.556561], [4.397165, 4.354498, 6.211668], [6.746865, 2.512971, 6.546412], [9.099375, 0.892508, 6.565111], [2.594389, 1.968361, 6.546602], [4.684167, -0.538991, 17.258541], [10.571494, 5.267244, 16.879179], [7.574868, -0.52655, 17.249201], [1.84604, -0.5202, 17.194873], [7.683491, 5.355248, 17.252749], [6.138805, 0.954148, 19.260056], [9.016803, -2.062527, 19.247561], [6.166225, 6.746514, 19.303087], [9.170722, 3.884296, 19.228227], [9.094905, 6.751451, 19.260948], [5.88998, 2.967122, 0.04574], [7.647898, 5.290362, 21.31892], [4.702216, -0.535498, 21.313524], [8.78506, 5.862281, 0.05195], [5.846973, 0.050854, 0.042898], [7.387182, 4.390374, 2.114032], [4.368925, -1.390373, 2.123798], [4.384115, 1.457564, 2.124083], [7.308955, -1.417267, 2.020023], [4.432592, 7.377367, 2.10728], [8.768951, 5.938343, 4.10014], [5.939922, 0.065871, 4.101651], [11.637696, 5.87468, 4.075579], [5.88277, 5.795121, 4.072715], [2.948396, 0.012425, 4.432169], [8.524743, 5.219637, 14.638371], [5.030739, -0.112586, 14.597109], [7.532562, -1.518794, 14.687482], [9.586976, -3.394419, 14.664158], [6.007896, 6.596406, 15.016259], [10.519255, 5.210016, 12.556654], [7.006822, 0.510953, 12.581544], [6.396464, 4.634112, 12.689207], [2.921235, -0.133532, 12.657111], [5.241342, -1.849396, 12.445022], [6.658225, 2.583089, 10.649569], [6.076243, 6.621386, 10.55593], [8.451392, 4.862866, 10.550216], [4.9394, 0.283089, 10.603636], [7.3432, -1.503754, 10.549128], [2.917884, -0.033886, 8.629894], [5.308592, -1.814639, 8.526367], [10.529258, 5.250742, 8.510538], [6.98574, 0.502911, 8.542654], [6.3664, 4.607151, 8.525972], [4.912586, 0.28843, 6.576043], [7.312754, -1.471801, 6.211068], [3.859921, 8.360438, 6.542818], [6.189918, 6.716368, 6.570193], [8.406235, 4.864537, 6.54315], [7.110184, 1.270249, 15.092918]]}, "relaxed_by_dft_angstrom": {"symbols": ["Au", "Au", "Au", "Au", "Au", "Au", "Au", "Au", "Au", "Au", "Au", "Au", "Au", "Au", "Au", "Au", "Au", "Au", "Au", "Au", "Au", "Au", "Au", "Au", "Au", "Au", "Au", "Au", "Au", "Au", "Au", "Au", "Au", "Au", "Au", "Au", "Au", "Au", "Au", "Au", "Au", "Au", "Au", "Au", "Au", "Au", "Au", "Au", "Au", "Au", "Au", "Au", "Au", "Au", "Au", "Au", "Au", "Au", "Au", "Au", "Au", "Au", "Au", "Au", "Au", "Au", "Au", "Au", "Au", "Au", "Au", "Au", "Au", "Au", "Au", "Au", "Au", "Au", "Au", "Au", "Au", "Au", "Au", "Au", "Au", "Au", "Au", "Au", "Au", "Au", "Au", "Au", "Au", "Au", "Au", "Au", "Au", "Au", "Au", "Au", "Ge"], "cell": [[8.748961, -2.91632, 0.0], [2.91632, 8.748961, 0.0], [1.749792, -0.583264, 21.268301]], "positions": [[10.595593, 2.307378, 17.204475], [4.605089, 2.336034, 17.152487], [4.758683, 5.323751, 17.227487], [7.726388, 2.409912, 17.33807], [10.448411, -0.568128, 17.347162], [11.996577, 3.853578, 19.183848], [6.174214, 3.831421, 19.292454], [9.081666, 0.921812, 19.324939], [3.234608, 0.926564, 19.294335], [3.288342, 3.851045, 19.280373], [0.033406, 0.036583, 0.049374], [10.537053, -0.53537, 21.317683], [10.5573, 2.392552, 21.29573], [2.945214, 2.959124, 0.063198], [2.955099, 5.897829, 0.054352], [1.537669, 1.480495, 2.108182], [10.20212, 1.527819, 2.116495], [10.225972, 4.371809, 2.123759], [4.412256, 4.417784, 2.016249], [7.3464, 1.545478, 2.097819], [2.935767, 3.019682, 4.08556], [3.028407, 5.889442, 4.093204], [5.801807, 2.949274, 4.070548], [8.793574, -0.031309, 4.070109], [8.778527, 2.923923, 4.428452], [2.830044, 1.488666, 14.995029], [10.583897, 3.331032, 14.67596], [3.660494, 4.181135, 14.965208], [6.311611, 3.640008, 15.283658], [9.579389, 0.605791, 14.956778], [4.634699, 2.352818, 12.844568], [4.113932, 6.269154, 12.742199], [9.42187, -1.197945, 12.662717], [8.653224, 2.856, 12.691109], [11.012858, 1.173883, 12.578783], [9.641744, -3.264228, 10.599159], [9.033721, 0.826533, 10.584224], [2.654274, 1.9929, 10.641431], [10.810878, 3.187684, 10.570568], [4.372838, 4.312277, 10.64302], [8.733577, 2.858894, 8.616855], [2.379968, 4.017181, 8.553238], [4.673192, 2.343218, 8.527533], [4.075816, 6.303437, 8.508811], [9.309511, -1.201607, 8.512704], [10.744009, 3.20202, 6.564127], [4.399534, 4.355497, 6.207683], [6.756451, 2.518258, 6.544187], [9.10088, 0.885509, 6.569781], [2.592322, 1.968606, 6.543172], [4.694094, -0.561854, 17.262248], [10.573037, 5.264505, 16.888934], [7.580057, -0.531498, 17.253732], [1.860001, -0.527189, 17.18887], [7.658579, 5.346164, 17.243453], [6.131857, 0.943787, 19.27272], [9.03237, -2.065815, 19.254155], [6.161286, 6.746106, 19.305209], [9.154859, 3.888881, 19.225234], [9.105262, 6.740432, 19.257702], [5.887129, 2.968578, 0.047483], [7.651071, 5.295289, 21.320202], [4.707178, -0.544081, 21.31387], [8.792154, 5.863785, 0.052905], [5.857654, 0.049966, 0.047118], [7.383323, 4.395282, 2.114177], [4.376788, -1.393898, 2.124199], [4.388871, 1.453793, 2.119403], [7.320381, -1.415193, 2.02097], [4.436431, 7.376524, 2.115187], [8.771089, 5.934956, 4.100864], [5.945549, 0.060536, 4.094364], [11.634651, 5.868578, 4.078117], [5.880191, 5.7933, 4.075933], [2.945378, 0.009421, 4.431985], [8.534883, 5.180496, 14.642413], [5.048329, -0.070573, 14.615371], [7.501968, -1.531304, 14.68882], [9.582915, -3.364886, 14.666494], [6.019998, 6.595317, 15.006062], [10.519145, 5.213326, 12.558313], [6.993442, 0.540518, 12.587342], [6.41116, 4.635925, 12.691674], [2.915405, -0.130892, 12.666683], [5.229903, -1.835558, 12.477753], [6.654981, 2.590353, 10.637209], [6.080695, 6.632057, 10.561989], [8.45211, 4.881694, 10.55314], [4.938951, 0.278345, 10.596655], [7.329219, -1.500063, 10.563318], [2.917406, -0.031229, 8.622214], [5.306694, -1.807552, 8.529926], [10.52561, 5.252932, 8.508857], [6.982819, 0.498518, 8.533941], [6.370149, 4.614444, 8.520275], [4.913678, 0.293572, 6.566267], [7.316444, -1.473856, 6.211978], [3.855396, 8.357413, 6.54741], [6.19271, 6.720821, 6.57051], [8.413786, 4.868927, 6.550769], [7.150592, 1.264597, 15.10138]]}}, {"cell": "Σ5(100) twist boundary with one Ge", "site": "in place of one Au, 0.1 Å from site 3, 12 neighbours at 2.74–3.12 Å and the next at 4.01", "energy_from_the_grain_eV": -0.155, "k_mesh": [4, 4, 2], "energy_eV": -1307485.823477081, "stress_GPa": [[1.7979, -0.0016, -0.0663], [-0.0016, 1.6973, -0.053], [-0.0663, -0.053, 0.218]], "total_site_moment_bohr_magnetons": 0.0, "start_made_by": "relaxation in the learned potential PET-OMat", "start_angstrom": {"symbols": ["Au", "Au", "Au", "Au", "Au", "Au", "Au", "Au", "Au", "Au", "Au", "Au", "Au", "Au", "Au", "Au", "Au", "Au", "Au", "Au", "Au", "Au", "Au", "Au", "Au", "Au", "Au", "Au", "Au", "Au", "Au", "Au", "Au", "Au", "Au", "Au", "Au", "Au", "Au", "Au", "Au", "Au", "Au", "Au", "Au", "Au", "Au", "Au", "Au", "Au", "Au", "Au", "Au", "Au", "Au", "Au", "Au", "Au", "Au", "Au", "Au", "Au", "Au", "Au", "Au", "Au", "Au", "Au", "Au", "Ge", "Au", "Au", "Au", "Au", "Au", "Au", "Au", "Au", "Au", "Au", "Au", "Au", "Au", "Au", "Au", "Au", "Au", "Au", "Au", "Au", "Au", "Au", "Au", "Au", "Au", "Au", "Au", "Au", "Au", "Au"], "cell": [[8.748961, -2.91632, 0.0], [2.91632, 8.748961, 0.0], [1.749792, -0.583264, 21.268301]], "positions": [[10.538397, 2.225697, 17.195021], [4.679493, 2.321448, 16.852384], [4.672573, 5.273604, 17.225596], [7.66172, 2.301398, 17.207549], [10.433881, -0.646585, 17.202693], [11.924002, 3.768852, 19.211365], [6.116781, 3.705927, 19.204042], [9.053966, 0.831933, 19.286858], [3.230432, 0.878788, 19.191202], [3.256436, 3.730753, 19.195353], [0.008109, -0.057017, 0.040859], [10.517382, -0.628864, 21.281755], [10.502252, 2.302681, 21.268339], [2.905984, 2.871228, 0.016281], [2.922743, 5.798817, 0.042827], [1.513208, 1.381685, 2.11042], [10.161892, 1.44575, 2.089959], [10.144959, 4.293338, 2.105004], [4.387517, 4.301188, 2.012552], [7.305932, 1.458701, 2.087992], [2.885032, 2.979084, 4.08407], [3.034263, 5.835987, 4.040414], [5.741049, 2.799743, 4.114797], [8.75177, -0.067625, 4.088335], [8.753032, 2.923563, 4.432128], [2.703765, 2.028574, 14.715614], [10.855953, 3.279222, 14.726772], [4.350237, 4.357736, 14.711111], [6.691239, 2.708074, 14.722269], [9.060448, 0.878226, 15.075645], [4.699019, 2.364547, 12.638764], [4.159229, 6.451484, 12.74266], [9.37796, -1.083548, 12.736481], [8.769524, 2.912242, 12.723963], [11.065136, 1.220237, 12.729927], [9.66049, -3.156255, 10.648568], [9.08017, 0.916797, 10.640721], [2.649488, 2.099133, 10.645488], [10.843216, 3.251058, 10.646136], [4.407775, 4.43522, 10.658984], [8.803915, 2.972877, 8.650158], [2.416274, 4.140464, 8.55469], [4.723816, 2.439581, 8.587142], [4.107073, 6.428719, 8.550536], [9.318686, -1.094415, 8.566451], [10.789456, 3.329327, 6.531627], [4.381644, 4.399264, 6.237082], [6.803079, 2.678164, 6.592986], [9.132779, 0.980046, 6.555089], [2.621006, 2.056671, 6.605215], [4.679773, -0.680783, 17.204649], [10.509287, 5.238523, 16.850443], [7.579523, -0.553792, 17.213559], [1.807134, -0.622873, 17.226598], [7.523806, 5.194896, 17.206087], [6.087609, 0.85894, 19.180548], [9.031716, -2.122617, 19.214763], [6.132654, 6.665868, 19.29912], [9.085016, 3.787381, 19.170664], [9.092642, 6.644168, 19.184564], [5.825998, 2.848384, 0.001257], [7.601076, 5.176428, 21.25673], [4.683412, -0.619897, 21.255226], [8.731661, 5.795333, 0.031279], [5.818915, -0.057357, 0.015463], [7.289759, 4.297563, 2.098177], [4.225323, -1.503797, 2.126169], [4.355926, 1.348752, 2.09577], [7.2978, -1.488733, 2.001115], [4.385716, 7.335747, 2.151531], [8.758232, 5.857677, 4.058474], [5.886142, -0.067241, 4.071308], [11.61723, 5.800962, 4.086304], [5.899193, 5.665457, 4.165306], [2.953607, 0.042143, 4.483717], [8.527573, 4.950472, 14.71225], [5.033505, 0.357071, 14.73136], [7.274975, -1.480472, 14.703897], [9.613977, -3.12744, 14.726973], [6.137472, 6.715005, 15.080937], [10.530194, 5.278539, 12.636734], [7.078894, 0.618856, 12.740609], [6.457351, 4.753326, 12.736426], [2.939204, -0.004105, 12.72518], [5.23337, -1.693331, 12.728362], [6.750597, 2.683137, 10.650125], [6.159316, 6.752407, 10.643762], [8.482539, 5.017953, 10.642781], [5.013363, 0.339012, 10.646585], [7.32645, -1.400447, 10.658491], [2.961347, 0.055222, 8.660409], [5.341525, -1.685323, 8.561277], [10.549404, 5.342154, 8.57327], [7.039837, 0.607391, 8.557707], [6.410276, 4.750911, 8.569969], [4.977906, 0.43545, 6.572466], [7.314599, -1.414377, 6.230479], [3.865974, 8.488676, 6.586733], [6.210619, 6.829553, 6.580792], [8.45673, 4.987501, 6.590031]]}, "relaxed_by_dft_angstrom": {"symbols": ["Au", "Au", "Au", "Au", "Au", "Au", "Au", "Au", "Au", "Au", "Au", "Au", "Au", "Au", "Au", "Au", "Au", "Au", "Au", "Au", "Au", "Au", "Au", "Au", "Au", "Au", "Au", "Au", "Au", "Au", "Au", "Au", "Au", "Au", "Au", "Au", "Au", "Au", "Au", "Au", "Au", "Au", "Au", "Au", "Au", "Au", "Au", "Au", "Au", "Au", "Au", "Au", "Au", "Au", "Au", "Au", "Au", "Au", "Au", "Au", "Au", "Au", "Au", "Au", "Au", "Au", "Au", "Au", "Au", "Ge", "Au", "Au", "Au", "Au", "Au", "Au", "Au", "Au", "Au", "Au", "Au", "Au", "Au", "Au", "Au", "Au", "Au", "Au", "Au", "Au", "Au", "Au", "Au", "Au", "Au", "Au", "Au", "Au", "Au", "Au"], "cell": [[8.748961, -2.91632, 0.0], [2.91632, 8.748961, 0.0], [1.749792, -0.583264, 21.268301]], "positions": [[10.52995, 2.236634, 17.202878], [4.681721, 2.319151, 16.84679], [4.663522, 5.279829, 17.221373], [7.653062, 2.300696, 17.213235], [10.442594, -0.638101, 17.204369], [11.927033, 3.771596, 19.217192], [6.108959, 3.70992, 19.203881], [9.050463, 0.827431, 19.289602], [3.235012, 0.881702, 19.188445], [3.252855, 3.734498, 19.197825], [0.014658, -0.055182, 0.048555], [10.514661, -0.635361, 21.279393], [10.507185, 2.29624, 21.270493], [2.907672, 2.876636, 0.021561], [2.926762, 5.80789, 0.047419], [1.517189, 1.379103, 2.111001], [10.162551, 1.442133, 2.092857], [10.14249, 4.29378, 2.110795], [4.394918, 4.316293, 2.000874], [7.311527, 1.453339, 2.081771], [2.906388, 2.971996, 4.072118], [3.036619, 5.83287, 4.034458], [5.762932, 2.819031, 4.103085], [8.764289, -0.078906, 4.089167], [8.758462, 2.913582, 4.437933], [2.70381, 2.027259, 14.713228], [10.859605, 3.274779, 14.727179], [4.356592, 4.354243, 14.710835], [6.69588, 2.702872, 14.721638], [9.059061, 0.879945, 15.082959], [4.701669, 2.369417, 12.635113], [4.15977, 6.449984, 12.743002], [9.376066, -1.080738, 12.735645], [8.770975, 2.914727, 12.722628], [11.064242, 1.218982, 12.733369], [9.661554, -3.158248, 10.647117], [9.078148, 0.918588, 10.641866], [2.647679, 2.100924, 10.646713], [10.842088, 3.251962, 10.647385], [4.404699, 4.436524, 10.658436], [8.802129, 2.972574, 8.650403], [2.410719, 4.13825, 8.555613], [4.717501, 2.439507, 8.584172], [4.104577, 6.425768, 8.551095], [9.318141, -1.098351, 8.569024], [10.792466, 3.320925, 6.528619], [4.383467, 4.39511, 6.229309], [6.79818, 2.659873, 6.592084], [9.12128, 0.971543, 6.562402], [2.614563, 2.059217, 6.598023], [4.686728, -0.680795, 17.202606], [10.513261, 5.235991, 16.848195], [7.585399, -0.559627, 17.217195], [1.811022, -0.613857, 17.220369], [7.521599, 5.192941, 17.203929], [6.090683, 0.858174, 19.183843], [9.032629, -2.124456, 19.214388], [6.130093, 6.66774, 19.291922], [9.082239, 3.786737, 19.175277], [9.09035, 6.641034, 19.188433], [5.833181, 2.860465, -0.001293], [7.600389, 5.188603, 21.259556], [4.676014, -0.615733, 21.255186], [8.733129, 5.793585, 0.0374], [5.809021, -0.05436, 0.017437], [7.298955, 4.301438, 2.099077], [4.200872, -1.490045, 2.131669], [4.36614, 1.358564, 2.094182], [7.28173, -1.485334, 1.999259], [4.375066, 7.352452, 2.174301], [8.746835, 5.875005, 4.059156], [5.896343, -0.049305, 4.07367], [11.620236, 5.791685, 4.080673], [5.884271, 5.678286, 4.153682], [2.961715, 0.041483, 4.502811], [8.532101, 4.946261, 14.712699], [5.027423, 0.35422, 14.724375], [7.273064, -1.47898, 14.706897], [9.615047, -3.127122, 14.722537], [6.139883, 6.714271, 15.082515], [10.533358, 5.282197, 12.635924], [7.07771, 0.618451, 12.739345], [6.458335, 4.754205, 12.736919], [2.939245, -0.002216, 12.720015], [5.233288, -1.696687, 12.728516], [6.748638, 2.684653, 10.647666], [6.158436, 6.750878, 10.641355], [8.481865, 5.016941, 10.643682], [5.011422, 0.33793, 10.647434], [7.325276, -1.402145, 10.658147], [2.961578, 0.056201, 8.661446], [5.339818, -1.696258, 8.56035], [10.549183, 5.341129, 8.570365], [7.033981, 0.601567, 8.565049], [6.407727, 4.743758, 8.567399], [4.974786, 0.422068, 6.578594], [7.317544, -1.426695, 6.219683], [3.868012, 8.484711, 6.586379], [6.210151, 6.818056, 6.58078], [8.456226, 4.971292, 6.582381]]}}], "run_times": ["r²SCAN equation of state in the DFT code (1 atoms): 14 s on 16 vCPUs (Intel Xeon).", "vibrations with the learned potential PET-OMat (108 atoms): 68 s on 16 vCPUs (Intel Xeon).", "search for sites, and vibrations, with the learned potential PET-OMat, 4 runs (96 to 108 atoms): 132 to 322 s each on 16 vCPUs (AMD EPYC, Intel Xeon).", "r²SCAN relaxation, 8 runs (96 to 108 atoms): 98 to 952 s each on 16 vCPUs (AMD EPYC, Intel Xeon).", "search for the boundary's structure with the learned potential PET-OMat, 3 runs (96 to 100 atoms): 54 to 71 s each on 16 vCPUs (AMD EPYC, Intel Xeon).", "r²SCAN relaxation, 7 runs (96 to 101 atoms): 173 to 554 s each on 60 vCPUs (AMD EPYC, Intel Xeon)."]}